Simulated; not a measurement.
{"series": "On fluorides and fluorinated surfaces, a metal atom takes 1 OCH₃ in exchange for the surface's halide", "what_changes": "the surface", "about": "These values are gathered from the members' own records, and the series may have further members that aren't given here. A pair of members is compared in the methods that have both. The methods disagree on it if two put it in opposite orders, each by more than any stated margin, and it's otherwise too close to tell if one is within that margin. Signs are counted likewise. A percentage is null where the mean size is within the margin. Agreement between methods doesn't show that they're right.", "quantities": [{"quantity": "the energy to take up the last ligand from its acid, in eV", "methods_and_checks": ["A model of a step in thermal atomic layer etching. Materials and reagents are varied systematically, so this pair needn't be a known or workable etch. Each value is the energy of its equation's right side less the left, so a large positive one is a very unfavourable step. What isn't in square brackets is a gas. Each gas is the one written molecule, though some would condense or form dimers, as those of Al and Ga do strongly. Plane-wave PAW DFT, with no zero-point terms. Learned potentials proposed the structures, r²SCAN+rVV10 converged them, and any other method is a single point on those. RPBE has no dispersion term, so can put a state that dispersion binds, as it does a large adsorbed molecule, far too high. This sort missed our check against the temperatures at which chlorosilanes and TiCl₄ begin to etch fluoride powders, which tests only an order. Over 17 cases, the energy of an atom's whole removal from one flat face in r²SCAN+rVV10 put 28 of 38 like pairs (74%) in the measured order, where the mark was 75% and chance gives 50%. Those cases rest on seven slabs, and no other ligand or sort of surface was tested. With two or more ligands on the atom, one search alone can miss a far lower form. "], "members": [{"member": "AlN(0001), with three F for every four top Al atoms", "note": "[surface] + CH₃OH → [Al with 1 OCH₃] + HF. With 1 OCH₃, 6 of the surface's own F have gone to new sites, and that state's energy includes this, on which the methods can differ much. Its own record lists a doubt.", "r²SCAN+rVV10": -0.2, "HSE06-D3(BJ)": -0.39, "rev-vdW-DF2": -0.16, "RPBE": -0.03, "ωB97M-V": -0.11}, {"member": "BaF₂(111)", "note": "[surface] + CH₃OH → [Ba with 1 OCH₃] + HF.", "r²SCAN+rVV10": 0.91, "HSE06-D3(BJ)": 0.81, "rev-vdW-DF2": 0.86, "RPBE": 1.02, "ωB97M-V": 0.9}, {"member": "CaF₂(111)", "note": "[surface] + CH₃OH → [Ca with 1 OCH₃] + HF.", "r²SCAN+rVV10": 0.82, "HSE06-D3(BJ)": 0.7, "rev-vdW-DF2": 0.75, "RPBE": 0.89, "ωB97M-V": 0.8}, {"member": "CdF₂(111)", "note": "[surface] + CH₃OH → [Cd with 1 OCH₃] + HF. By a learned potential, the surface with 1 OCH₃ on its Cd atom and 1 F fewer is metastable by about 0.7 eV.", "r²SCAN+rVV10": 0.3, "HSE06-D3(BJ)": 0.24, "rev-vdW-DF2": 0.2, "RPBE": 0.44, "ωB97M-V": 0.3}, {"member": "GaF₃(01-12) at its fivefold site", "note": "[surface] + CH₃OH → [Ga with 1 OCH₃] + HF.", "r²SCAN+rVV10": -0.22, "HSE06-D3(BJ)": -0.24, "rev-vdW-DF2": -0.28, "RPBE": 0.07, "ωB97M-V": -0.28}, {"member": "GaF₃(01-12) at its sixfold site", "note": "[surface] + CH₃OH → [Ga with 1 OCH₃] + HF. By a learned potential, the surface with 1 OCH₃ on its Ga atom and 1 F fewer is metastable by about 0.9 eV.", "r²SCAN+rVV10": -0.22, "HSE06-D3(BJ)": -0.24, "rev-vdW-DF2": -0.27, "RPBE": 0.07, "ωB97M-V": -0.28}, {"member": "GaF₃(01-12) with one added GaF₃ unit", "note": "[surface] + CH₃OH → [Ga with 1 OCH₃] + HF. By a learned potential, the surface with 1 OCH₃ on its Ga atom and 1 F fewer is metastable by about 0.3 eV.", "r²SCAN+rVV10": -0.4, "HSE06-D3(BJ)": -0.42, "rev-vdW-DF2": -0.42, "RPBE": -0.06}, {"member": "GaN(0001), with three F for every four top Ga atoms", "note": "[surface] + CH₃OH → [Ga with 1 OCH₃] + HF. With 1 OCH₃, 1 of the surface's own F has gone to a new site, and that state's energy includes this, on which the methods can differ much. Its own record lists a doubt.", "r²SCAN+rVV10": -0.24, "HSE06-D3(BJ)": -0.39, "rev-vdW-DF2": -0.34, "RPBE": -0.14, "ωB97M-V": -0.27}, {"member": "HfF₄(-111)", "note": "[surface] + CH₃OH → [Hf with 1 OCH₃] + HF. This slab ends otherwise than ZrF₄'s of the same face, with two terminal F on the site for one, so their difference isn't the element's.", "r²SCAN+rVV10": 0.06, "HSE06-D3(BJ)": -0.01, "rev-vdW-DF2": 0.03, "RPBE": 0.26, "ωB97M-V": 0.04}, {"member": "HfF₄(100)", "note": "[surface] + CH₃OH → [Hf with 1 OCH₃] + HF.", "r²SCAN+rVV10": -0.04, "HSE06-D3(BJ)": -0.1, "rev-vdW-DF2": -0.07, "RPBE": 0.15, "ωB97M-V": -0.07}, {"member": "HfF₄(100) with one added HfF₄ unit", "note": "[surface] + CH₃OH → [Hf with 1 OCH₃] + HF. It starts from a rebuilt surface, 0.09 eV below the prepared one in r²SCAN+rVV10, in which the Hf atom has 6 F as neighbours. HSE06-D3(BJ), rev-vdW-DF2 and above all RPBE put the prepared surface below the rebuilt one, which shifts their values wherever only one side is rebuilt.", "r²SCAN+rVV10": -0.01, "HSE06-D3(BJ)": -0.02, "rev-vdW-DF2": 0.0, "RPBE": 0.4, "ωB97M-V": -0.04}, {"member": "InF₃(01-12)", "note": "[surface] + CH₃OH → [In with 1 OCH₃] + HF.", "r²SCAN+rVV10": 0.14, "HSE06-D3(BJ)": 0.09, "rev-vdW-DF2": 0.07, "RPBE": 0.34, "ωB97M-V": 0.11}, {"member": "LaF₃(0001)", "note": "[surface] + CH₃OH → [La with 1 OCH₃] + HF.", "r²SCAN+rVV10": 0.56, "HSE06-D3(BJ)": 0.49, "rev-vdW-DF2": 0.5, "RPBE": 0.79, "ωB97M-V": 0.52}, {"member": "LiF(100)", "note": "[surface] + CH₃OH → [Li with 1 OCH₃] + HF.", "r²SCAN+rVV10": 1.02, "HSE06-D3(BJ)": 0.89, "rev-vdW-DF2": 1.02, "RPBE": 1.26, "ωB97M-V": 1.0}, {"member": "MgF₂(110)", "note": "[surface] + CH₃OH → [Mg with 1 OCH₃] + HF.", "r²SCAN+rVV10": 0.65, "rev-vdW-DF2": 0.63, "RPBE": 0.93, "ωB97M-V": 0.61}, {"member": "NiF₂(110)", "note": "[surface] + CH₃OH → [Ni with 1 OCH₃] + HF.", "r²SCAN+rVV10": -0.07, "HSE06-D3(BJ)": 0.02, "rev-vdW-DF2": -0.23, "RPBE": 0.2, "ωB97M-V": -0.04}, {"member": "ScF₃(100) at its fivefold site", "note": "[surface] + CH₃OH → [Sc with 1 OCH₃] + HF. Its own record lists a doubt.", "HSE06-D3(BJ)": 0.41, "rev-vdW-DF2": 0.34, "RPBE": 0.67, "ωB97M-V": 0.27}, {"member": "ScF₃(100) at its sixfold site", "note": "[surface] + CH₃OH → [Sc with 1 OCH₃] + HF. Its own record lists a doubt.", "HSE06-D3(BJ)": 0.4, "rev-vdW-DF2": 0.34, "RPBE": 0.66, "ωB97M-V": 0.26}, {"member": "SnF₄(001)", "note": "[surface] + CH₃OH → [Sn with 1 OCH₃] + HF.", "r²SCAN+rVV10": 0.06, "HSE06-D3(BJ)": 0.02, "rev-vdW-DF2": 0.01, "RPBE": 0.27, "ωB97M-V": 0.03}, {"member": "SrF₂(111)", "note": "[surface] + CH₃OH → [Sr with 1 OCH₃] + HF.", "r²SCAN+rVV10": 0.89, "HSE06-D3(BJ)": 0.79, "rev-vdW-DF2": 0.84, "RPBE": 1.0}, {"member": "YF₃(010)", "note": "[surface] + CH₃OH → [Y with 1 OCH₃] + HF.", "r²SCAN+rVV10": 0.52, "HSE06-D3(BJ)": 0.47, "rev-vdW-DF2": 0.5, "RPBE": 0.8, "ωB97M-V": 0.5}, {"member": "ZnF₂(110)", "note": "[surface] + CH₃OH → [Zn with 1 OCH₃] + HF.", "r²SCAN+rVV10": 0.03, "HSE06-D3(BJ)": 0.04, "rev-vdW-DF2": -0.06, "RPBE": 0.29, "ωB97M-V": 0.0}, {"member": "ZnF₂(110) with one added ZnF₂ unit", "note": "[surface] + CH₃OH → [Zn with 1 OCH₃] + HF.", "r²SCAN+rVV10": 0.09, "HSE06-D3(BJ)": 0.08, "rev-vdW-DF2": 0.03, "RPBE": 0.34, "ωB97M-V": 0.08}, {"member": "amorphous AlOF", "note": "[surface] + CH₃OH → [Al with 1 OCH₃] + HF. It starts from a rebuilt surface, 0.21 eV below the prepared one in r²SCAN+rVV10, in which the Al atom has 4 F and 2 O as neighbours. An O and an F have also traded sites about 5 Å from that atom, which gives 0.05 eV of that gain. Its own record lists a doubt.", "r²SCAN+rVV10": 0.06, "HSE06-D3(BJ)": -0.01, "rev-vdW-DF2": 0.04, "RPBE": 0.31, "ωB97M-V": 0.01}, {"member": "amorphous Al₂O₃ with 7.2 F per nm²", "note": "[surface] + CH₃OH → [Al with 1 OCH₃] + HF. The whole face can rebuild to a lower form. Its own record lists a doubt.", "r²SCAN+rVV10": 0.09, "HSE06-D3(BJ)": 0.02, "rev-vdW-DF2": 0.15, "RPBE": 0.7, "ωB97M-V": 0.05}, {"member": "amorphous HfF₄", "note": "[surface] + CH₃OH → [Hf with 1 OCH₃] + HF. Its own record lists a doubt.", "r²SCAN+rVV10": 0.02, "HSE06-D3(BJ)": -0.03, "rev-vdW-DF2": 0.01, "RPBE": 0.25, "ωB97M-V": 0.01}, {"member": "amorphous HfO₂ with 6.7 F per nm²", "note": "[surface] + CH₃OH → [Hf with 1 OCH₃] + HF. It starts from a rebuilt surface, 0.21 eV below the prepared one in r²SCAN+rVV10, in which the Hf atom has 5 F and 1 O as neighbours. An O and an F beside that atom have traded sites. The whole face can rebuild to a lower form. Its own record lists a doubt.", "r²SCAN+rVV10": 0.04, "HSE06-D3(BJ)": -0.03, "rev-vdW-DF2": 0.01, "RPBE": 0.28, "ωB97M-V": -0.01}, {"member": "amorphous SiO₂ with 4.1 F per nm²", "note": "[surface] + CH₃OH → [Si with 1 OCH₃] + HF. The whole face can rebuild to a lower form. Its own record lists a doubt.", "HSE06-D3(BJ)": 0.27, "rev-vdW-DF2": 0.28, "RPBE": 0.41, "ωB97M-V": 0.27}, {"member": "amorphous ZrF₄", "note": "[surface] + CH₃OH → [Zr with 1 OCH₃] + HF. Its own record lists a doubt.", "r²SCAN+rVV10": 0.03, "HSE06-D3(BJ)": -0.02, "rev-vdW-DF2": 0.01, "RPBE": 0.15, "ωB97M-V": 0.02}, {"member": "fluorinated bixbyite In₂O₃(111), with 3.4 F per nm²", "note": "[surface] + CH₃OH → [In with 1 OCH₃] + HF.", "r²SCAN+rVV10": 0.05, "HSE06-D3(BJ)": -0.01, "rev-vdW-DF2": -0.02, "RPBE": 0.26, "ωB97M-V": 0.02}, {"member": "fluorinated bixbyite Y₂O₃(111), with 3.1 F per nm²", "note": "[surface] + CH₃OH → [Y with 1 OCH₃] + HF.", "r²SCAN+rVV10": 0.56, "HSE06-D3(BJ)": 0.47, "RPBE": 0.74}, {"member": "fluorinated monoclinic HfO₂(-111), with 18.3 F per nm²", "note": "[surface] + CH₃OH → [Hf with 1 OCH₃] + HF. It starts from a rebuilt surface, 1.19 eV below the prepared one in r²SCAN+rVV10, in which the Hf atom has already come out onto the surface, 6.3 Å from its site, and has 6 F as neighbours. An O and an F have also traded sites 8 Å from that atom, which gives 0.2 eV of that gain. With 1 OCH₃, 1 of the surface's own O has changed site. That state's energy includes this, on which the methods can differ much. With 1 OCH₃, the Hf atom has moved 6.5 Å from its place in the rebuilt surface. The whole face can rebuild to a lower form. Its own record lists a doubt.", "r²SCAN+rVV10": 0.0, "HSE06-D3(BJ)": 0.17, "rev-vdW-DF2": 0.33, "ωB97M-V": -0.06}, {"member": "fluorinated monoclinic ZrO₂(-111), with 18.0 F per nm²", "note": "[surface] + CH₃OH → [Zr with 1 OCH₃] + HF. It starts from a rebuilt surface, 0.85 eV below the prepared one in r²SCAN+rVV10, in which the Zr atom has already come out onto the surface, 6.4 Å from its site, and has 6 F as neighbours. An O and an F have also traded sites 8 Å from that atom, which gives 0.2 eV of that gain. With 1 OCH₃, 1 of the surface's own O has changed site. That state's energy includes this, on which the methods can differ much. With 1 OCH₃, the Zr atom has sunk back towards the slab, which undoes part of the rebuilding. The whole face can rebuild to a lower form. Its own record lists a doubt.", "r²SCAN+rVV10": -0.13, "HSE06-D3(BJ)": 0.09, "rev-vdW-DF2": 0.36, "RPBE": 2.57, "ωB97M-V": -0.13}, {"member": "fluorinated rutile SnO₂(110), with 9.3 F per nm²", "note": "[surface] + CH₃OH → [Sn with 1 OCH₃] + HF. By a learned potential, the surface with 1 OCH₃ on its Sn atom and 1 F fewer is metastable by about 0.7 eV. RPBE and rev-vdW-DF2 are less sure here. Its own record lists a doubt.", "r²SCAN+rVV10": 0.22, "HSE06-D3(BJ)": 0.17, "rev-vdW-DF2": 0.15, "RPBE": 0.46}, {"member": "fluorinated wurtzite ZnO(10-10), with 11.9 F per nm²", "note": "[surface] + CH₃OH → [Zn with 1 OCH₃] + HF. The whole face can rebuild to a lower form.", "r²SCAN+rVV10": -0.04, "HSE06-D3(BJ)": -0.06, "rev-vdW-DF2": -0.09, "RPBE": 0.19, "ωB97M-V": -0.07}, {"member": "fluorinated α-Al₂O₃(0001), with 10.2 F per nm²", "note": "[surface] + CH₃OH → [Al with 1 OCH₃] + HF. It starts from a rebuilt surface, 0.97 eV below the prepared one in r²SCAN+rVV10, in which the Al atom has moved 5.5 Å and has 3 F and 3 O as neighbours. Its own record lists a doubt.", "r²SCAN+rVV10": -0.3, "HSE06-D3(BJ)": -0.39, "rev-vdW-DF2": -0.33, "RPBE": -0.08, "ωB97M-V": -0.36}, {"member": "fluorinated α-Al₂O₃(0001), with 15.3 F per nm²", "note": "[surface] + CH₃OH → [Al with 1 OCH₃] + HF. Its own record lists a doubt.", "r²SCAN+rVV10": 0.16, "HSE06-D3(BJ)": 0.08, "rev-vdW-DF2": 0.12, "RPBE": 0.49, "ωB97M-V": 0.08}, {"member": "fluorinated β-Ga₂O₃(010), with 11.6 F per nm²", "note": "[surface] + CH₃OH → [Ga with 1 OCH₃] + HF. The whole face can rebuild to a lower form.", "r²SCAN+rVV10": -0.17, "HSE06-D3(BJ)": -0.22, "rev-vdW-DF2": -0.23, "RPBE": 0.04}, {"member": "α-cristobalite SiO₂(101) with 4.9 F per nm²", "note": "[surface] + CH₃OH → [Si with 1 OCH₃] + HF.", "r²SCAN+rVV10": 0.28, "HSE06-D3(BJ)": 0.22, "rev-vdW-DF2": 0.23, "RPBE": 0.43, "ωB97M-V": 0.22}, {"member": "β-PbF₂(111)", "note": "[surface] + CH₃OH → [Pb with 1 OCH₃] + HF. With 1 OCH₃, 1 of the surface's own F has gone to a new site, and that state's energy includes this, on which the methods can differ much. With a first anionic ligand this site rebuilds locally, which in three cases gained only 0.1 to 0.2 eV in r²SCAN+rVV10. The other methods probably differ mostly over that, and not over the exchange. The vacancy rebuilds likewise. The whole face can rebuild to a lower form. Its own record lists a doubt.", "r²SCAN+rVV10": 0.52, "HSE06-D3(BJ)": 0.85, "rev-vdW-DF2": 1.09, "RPBE": 1.9, "ωB97M-V": 0.57}, {"member": "β-Si₃N₄(0001) with 6.0 F and 6.0 NH per nm²", "note": "[surface] + CH₃OH → [Si with 1 OCH₃] + HF. Its own record lists a doubt.", "r²SCAN+rVV10": 0.4, "HSE06-D3(BJ)": 0.33, "rev-vdW-DF2": 0.36, "RPBE": 0.68, "ωB97M-V": 0.33}, {"member": "β-ZrF₄(-111)", "note": "[surface] + CH₃OH → [Zr with 1 OCH₃] + HF.", "r²SCAN+rVV10": 0.09, "HSE06-D3(BJ)": 0.05, "rev-vdW-DF2": 0.06, "RPBE": 0.2, "ωB97M-V": 0.08}, {"member": "β-ZrF₄(100)", "note": "[surface] + CH₃OH → [Zr with 1 OCH₃] + HF.", "r²SCAN+rVV10": -0.05, "HSE06-D3(BJ)": -0.1, "rev-vdW-DF2": -0.08, "RPBE": 0.14, "ωB97M-V": -0.06}, {"member": "β-ZrF₄(100) with one added ZrF₄ unit", "note": "[surface] + CH₃OH → [Zr with 1 OCH₃] + HF. It starts from a rebuilt surface, 0.06 eV below the prepared one in r²SCAN+rVV10, in which the Zr atom has 6 F as neighbours. HSE06-D3(BJ), rev-vdW-DF2 and above all RPBE put the prepared surface below the rebuilt one, which shifts their values wherever only one side is rebuilt.", "r²SCAN+rVV10": 0.1, "HSE06-D3(BJ)": -0.08, "rev-vdW-DF2": -0.08, "ωB97M-V": 0.1}]}, {"quantity": "the energy to take up the last ligand from another reagent, in eV", "methods_and_checks": ["A model of a step in thermal atomic layer etching. Materials and reagents are varied systematically, so this pair needn't be a known or workable etch. Each value is the energy of its equation's right side less the left, so a large positive one is a very unfavourable step. What isn't in square brackets is a gas. Each gas is the one written molecule, though some would condense or form dimers, as those of Al and Ga do strongly. Plane-wave PAW DFT, with no zero-point terms. Learned potentials proposed the structures, r²SCAN+rVV10 converged them, and any other method is a single point on those. RPBE has no dispersion term, so can put a state that dispersion binds, as it does a large adsorbed molecule, far too high. This sort missed our check against the temperatures at which chlorosilanes and TiCl₄ begin to etch fluoride powders, which tests only an order. Over 17 cases, the energy of an atom's whole removal from one flat face in r²SCAN+rVV10 put 28 of 38 like pairs (74%) in the measured order, where the mark was 75% and chance gives 50%. Those cases rest on seven slabs, and no other ligand or sort of surface was tested. With two or more ligands on the atom, one search alone can miss a far lower form. "], "members": [{"member": "AlN(0001), with three F for every four top Al atoms", "note": "[surface] + Si(CH₃)₃(OCH₃) → [Al with 1 OCH₃] + SiF(CH₃)₃. With 1 OCH₃, 6 of the surface's own F have gone to new sites, and that state's energy includes this, on which the methods can differ much. Its own record lists a doubt.", "r²SCAN+rVV10": -0.75, "HSE06-D3(BJ)": -0.9, "rev-vdW-DF2": -0.66, "RPBE": -0.64, "ωB97M-V": -0.63}, {"member": "BaF₂(111)", "note": "[surface] + Si(CH₃)₃(OCH₃) → [Ba with 1 OCH₃] + SiF(CH₃)₃.", "r²SCAN+rVV10": 0.36, "HSE06-D3(BJ)": 0.3, "rev-vdW-DF2": 0.36, "RPBE": 0.41, "ωB97M-V": 0.39}, {"member": "CaF₂(111)", "note": "[surface] + Si(CH₃)₃(OCH₃) → [Ca with 1 OCH₃] + SiF(CH₃)₃.", "r²SCAN+rVV10": 0.28, "HSE06-D3(BJ)": 0.2, "rev-vdW-DF2": 0.25, "RPBE": 0.28, "ωB97M-V": 0.28}, {"member": "CdF₂(111)", "note": "[surface] + Si(CH₃)₃(OCH₃) → [Cd with 1 OCH₃] + SiF(CH₃)₃. By a learned potential, the surface with 1 OCH₃ on its Cd atom and 1 F fewer is metastable by about 0.7 eV.", "r²SCAN+rVV10": -0.25, "HSE06-D3(BJ)": -0.26, "rev-vdW-DF2": -0.3, "RPBE": -0.17}, {"member": "GaF₃(01-12) at its fivefold site", "note": "[surface] + Si(CH₃)₃(OCH₃) → [Ga with 1 OCH₃] + SiF(CH₃)₃.", "HSE06-D3(BJ)": -0.74, "rev-vdW-DF2": -0.78, "RPBE": -0.55, "ωB97M-V": -0.8}, {"member": "GaF₃(01-12) at its sixfold site", "note": "[surface] + Si(CH₃)₃(OCH₃) → [Ga with 1 OCH₃] + SiF(CH₃)₃. By a learned potential, the surface with 1 OCH₃ on its Ga atom and 1 F fewer is metastable by about 0.9 eV.", "HSE06-D3(BJ)": -0.74, "rev-vdW-DF2": -0.78, "RPBE": -0.54, "ωB97M-V": -0.8}, {"member": "GaF₃(01-12) with one added GaF₃ unit", "note": "[surface] + Si(CH₃)₃(OCH₃) → [Ga with 1 OCH₃] + SiF(CH₃)₃. By a learned potential, the surface with 1 OCH₃ on its Ga atom and 1 F fewer is metastable by about 0.3 eV.", "r²SCAN+rVV10": -0.95, "HSE06-D3(BJ)": -0.93, "rev-vdW-DF2": -0.92, "RPBE": -0.67, "ωB97M-V": -0.97}, {"member": "GaN(0001), with three F for every four top Ga atoms", "note": "[surface] + Si(CH₃)₃(OCH₃) → [Ga with 1 OCH₃] + SiF(CH₃)₃. With 1 OCH₃, 1 of the surface's own F has gone to a new site, and that state's energy includes this, on which the methods can differ much. Its own record lists a doubt.", "r²SCAN+rVV10": -0.79, "HSE06-D3(BJ)": -0.9, "rev-vdW-DF2": -0.84, "RPBE": -0.76, "ωB97M-V": -0.78}, {"member": "HfF₄(-111)", "note": "[surface] + Si(CH₃)₃(OCH₃) → [Hf with 1 OCH₃] + SiF(CH₃)₃. This slab ends otherwise than ZrF₄'s of the same face, with two terminal F on the site for one, so their difference isn't the element's.", "r²SCAN+rVV10": -0.49, "HSE06-D3(BJ)": -0.52, "rev-vdW-DF2": -0.48, "RPBE": -0.36, "ωB97M-V": -0.47}, {"member": "HfF₄(100)", "note": "[surface] + Si(CH₃)₃(OCH₃) → [Hf with 1 OCH₃] + SiF(CH₃)₃.", "HSE06-D3(BJ)": -0.6, "rev-vdW-DF2": -0.57, "RPBE": -0.47, "ωB97M-V": -0.58}, {"member": "HfF₄(100) with one added HfF₄ unit", "note": "[surface] + Si(CH₃)₃(OCH₃) → [Hf with 1 OCH₃] + SiF(CH₃)₃. It starts from a rebuilt surface, 0.09 eV below the prepared one in r²SCAN+rVV10, in which the Hf atom has 6 F as neighbours. HSE06-D3(BJ), rev-vdW-DF2 and above all RPBE put the prepared surface below the rebuilt one, which shifts their values wherever only one side is rebuilt.", "r²SCAN+rVV10": -0.55, "rev-vdW-DF2": -0.5, "ωB97M-V": -0.56}, {"member": "InF₃(01-12)", "note": "[surface] + Si(CH₃)₃(OCH₃) → [In with 1 OCH₃] + SiF(CH₃)₃.", "r²SCAN+rVV10": -0.41, "HSE06-D3(BJ)": -0.42, "rev-vdW-DF2": -0.43, "RPBE": -0.28, "ωB97M-V": -0.41}, {"member": "LaF₃(0001)", "note": "[surface] + Si(CH₃)₃(OCH₃) → [La with 1 OCH₃] + SiF(CH₃)₃.", "r²SCAN+rVV10": 0.01, "HSE06-D3(BJ)": -0.02, "rev-vdW-DF2": 0.0, "RPBE": 0.17, "ωB97M-V": 0.0}, {"member": "LiF(100)", "note": "[surface] + Si(CH₃)₃(OCH₃) → [Li with 1 OCH₃] + SiF(CH₃)₃.", "r²SCAN+rVV10": 0.47, "HSE06-D3(BJ)": 0.38, "RPBE": 0.65, "ωB97M-V": 0.49}, {"member": "MgF₂(110)", "note": "[surface] + Si(CH₃)₃(OCH₃) → [Mg with 1 OCH₃] + SiF(CH₃)₃.", "r²SCAN+rVV10": 0.11, "HSE06-D3(BJ)": 0.08, "rev-vdW-DF2": 0.12, "ωB97M-V": 0.09}, {"member": "NiF₂(110)", "note": "[surface] + Si(CH₃)₃(OCH₃) → [Ni with 1 OCH₃] + SiF(CH₃)₃.", "r²SCAN+rVV10": -0.62, "HSE06-D3(BJ)": -0.49, "rev-vdW-DF2": -0.73, "RPBE": -0.41, "ωB97M-V": -0.55}, {"member": "ScF₃(100) at its fivefold site", "note": "[surface] + Si(CH₃)₃(OCH₃) → [Sc with 1 OCH₃] + SiF(CH₃)₃. Its own record lists a doubt.", "r²SCAN+rVV10": -0.23, "HSE06-D3(BJ)": -0.1, "rev-vdW-DF2": -0.16, "RPBE": 0.05, "ωB97M-V": -0.25}, {"member": "ScF₃(100) at its sixfold site", "note": "[surface] + Si(CH₃)₃(OCH₃) → [Sc with 1 OCH₃] + SiF(CH₃)₃. Its own record lists a doubt.", "r²SCAN+rVV10": -0.23, "HSE06-D3(BJ)": -0.1, "rev-vdW-DF2": -0.17, "RPBE": 0.05, "ωB97M-V": -0.25}, {"member": "SnF₄(001)", "note": "[surface] + Si(CH₃)₃(OCH₃) → [Sn with 1 OCH₃] + SiF(CH₃)₃.", "r²SCAN+rVV10": -0.49, "HSE06-D3(BJ)": -0.49, "rev-vdW-DF2": -0.49, "RPBE": -0.34, "ωB97M-V": -0.48}, {"member": "SrF₂(111)", "note": "[surface] + Si(CH₃)₃(OCH₃) → [Sr with 1 OCH₃] + SiF(CH₃)₃.", "r²SCAN+rVV10": 0.35, "HSE06-D3(BJ)": 0.28, "rev-vdW-DF2": 0.34, "RPBE": 0.39, "ωB97M-V": 0.36}, {"member": "YF₃(010)", "note": "[surface] + Si(CH₃)₃(OCH₃) → [Y with 1 OCH₃] + SiF(CH₃)₃.", "r²SCAN+rVV10": -0.03, "HSE06-D3(BJ)": -0.04, "rev-vdW-DF2": -0.01, "RPBE": 0.19, "ωB97M-V": -0.02}, {"member": "ZnF₂(110)", "note": "[surface] + Si(CH₃)₃(OCH₃) → [Zn with 1 OCH₃] + SiF(CH₃)₃.", "r²SCAN+rVV10": -0.52, "HSE06-D3(BJ)": -0.46, "rev-vdW-DF2": -0.57, "RPBE": -0.33, "ωB97M-V": -0.52}, {"member": "ZnF₂(110) with one added ZnF₂ unit", "note": "[surface] + Si(CH₃)₃(OCH₃) → [Zn with 1 OCH₃] + SiF(CH₃)₃.", "r²SCAN+rVV10": -0.46, "HSE06-D3(BJ)": -0.43, "rev-vdW-DF2": -0.47, "RPBE": -0.27, "ωB97M-V": -0.44}, {"member": "amorphous AlOF", "note": "[surface] + Si(CH₃)₃(OCH₃) → [Al with 1 OCH₃] + SiF(CH₃)₃. It starts from a rebuilt surface, 0.21 eV below the prepared one in r²SCAN+rVV10, in which the Al atom has 4 F and 2 O as neighbours. An O and an F have also traded sites about 5 Å from that atom, which gives 0.05 eV of that gain. Its own record lists a doubt.", "r²SCAN+rVV10": -0.48, "rev-vdW-DF2": -0.46, "RPBE": -0.31, "ωB97M-V": -0.5}, {"member": "amorphous Al₂O₃ with 7.2 F per nm²", "note": "[surface] + Si(CH₃)₃(OCH₃) → [Al with 1 OCH₃] + SiF(CH₃)₃. The whole face can rebuild to a lower form. Its own record lists a doubt.", "r²SCAN+rVV10": -0.46, "HSE06-D3(BJ)": -0.49, "rev-vdW-DF2": -0.35, "RPBE": 0.09, "ωB97M-V": -0.46}, {"member": "amorphous HfF₄", "note": "[surface] + Si(CH₃)₃(OCH₃) → [Hf with 1 OCH₃] + SiF(CH₃)₃. Its own record lists a doubt.", "r²SCAN+rVV10": -0.52, "HSE06-D3(BJ)": -0.54, "rev-vdW-DF2": -0.5}, {"member": "amorphous HfO₂ with 6.7 F per nm²", "note": "[surface] + Si(CH₃)₃(OCH₃) → [Hf with 1 OCH₃] + SiF(CH₃)₃. It starts from a rebuilt surface, 0.21 eV below the prepared one in r²SCAN+rVV10, in which the Hf atom has 5 F and 1 O as neighbours. An O and an F beside that atom have traded sites. The whole face can rebuild to a lower form. Its own record lists a doubt.", "rev-vdW-DF2": -0.49, "RPBE": -0.34}, {"member": "amorphous SiO₂ with 4.1 F per nm²", "note": "[surface] + Si(CH₃)₃(OCH₃) → [Si with 1 OCH₃] + SiF(CH₃)₃. The whole face can rebuild to a lower form. Its own record lists a doubt.", "r²SCAN+rVV10": -0.22, "HSE06-D3(BJ)": -0.24, "rev-vdW-DF2": -0.23, "ωB97M-V": -0.24}, {"member": "amorphous ZrF₄", "note": "[surface] + Si(CH₃)₃(OCH₃) → [Zr with 1 OCH₃] + SiF(CH₃)₃. Its own record lists a doubt.", "rev-vdW-DF2": -0.49, "RPBE": -0.47, "ωB97M-V": -0.5}, {"member": "fluorinated bixbyite In₂O₃(111), with 3.4 F per nm²", "note": "[surface] + Si(CH₃)₃(OCH₃) → [In with 1 OCH₃] + SiF(CH₃)₃.", "r²SCAN+rVV10": -0.5, "HSE06-D3(BJ)": -0.52, "RPBE": -0.36, "ωB97M-V": -0.5}, {"member": "fluorinated bixbyite Y₂O₃(111), with 3.1 F per nm²", "note": "[surface] + Si(CH₃)₃(OCH₃) → [Y with 1 OCH₃] + SiF(CH₃)₃.", "r²SCAN+rVV10": 0.02, "HSE06-D3(BJ)": -0.04, "rev-vdW-DF2": 0.0, "RPBE": 0.12, "ωB97M-V": 0.0}, {"member": "fluorinated monoclinic HfO₂(-111), with 18.3 F per nm²", "note": "[surface] + Si(CH₃)₃(OCH₃) → [Hf with 1 OCH₃] + SiF(CH₃)₃. It starts from a rebuilt surface, 1.19 eV below the prepared one in r²SCAN+rVV10, in which the Hf atom has already come out onto the surface, 6.3 Å from its site, and has 6 F as neighbours. An O and an F have also traded sites 8 Å from that atom, which gives 0.2 eV of that gain. With 1 OCH₃, 1 of the surface's own O has changed site. That state's energy includes this, on which the methods can differ much. With 1 OCH₃, the Hf atom has moved 6.5 Å from its place in the rebuilt surface. The whole face can rebuild to a lower form. Its own record lists a doubt.", "r²SCAN+rVV10": -0.55, "HSE06-D3(BJ)": -0.34, "rev-vdW-DF2": -0.17, "ωB97M-V": -0.58}, {"member": "fluorinated monoclinic ZrO₂(-111), with 18.0 F per nm²", "note": "[surface] + Si(CH₃)₃(OCH₃) → [Zr with 1 OCH₃] + SiF(CH₃)₃. It starts from a rebuilt surface, 0.85 eV below the prepared one in r²SCAN+rVV10, in which the Zr atom has already come out onto the surface, 6.4 Å from its site, and has 6 F as neighbours. An O and an F have also traded sites 8 Å from that atom, which gives 0.2 eV of that gain. With 1 OCH₃, 1 of the surface's own O has changed site. That state's energy includes this, on which the methods can differ much. With 1 OCH₃, the Zr atom has sunk back towards the slab, which undoes part of the rebuilding. The whole face can rebuild to a lower form. Its own record lists a doubt.", "r²SCAN+rVV10": -0.67, "HSE06-D3(BJ)": -0.41, "rev-vdW-DF2": -0.14, "RPBE": 1.96, "ωB97M-V": -0.65}, {"member": "fluorinated rutile SnO₂(110), with 9.3 F per nm²", "note": "[surface] + Si(CH₃)₃(OCH₃) → [Sn with 1 OCH₃] + SiF(CH₃)₃. By a learned potential, the surface with 1 OCH₃ on its Sn atom and 1 F fewer is metastable by about 0.7 eV. RPBE and rev-vdW-DF2 are less sure here. Its own record lists a doubt.", "r²SCAN+rVV10": -0.33, "HSE06-D3(BJ)": -0.34, "rev-vdW-DF2": -0.35, "RPBE": -0.16}, {"member": "fluorinated wurtzite ZnO(10-10), with 11.9 F per nm²", "note": "[surface] + Si(CH₃)₃(OCH₃) → [Zn with 1 OCH₃] + SiF(CH₃)₃. The whole face can rebuild to a lower form.", "r²SCAN+rVV10": -0.58, "HSE06-D3(BJ)": -0.57, "RPBE": -0.42, "ωB97M-V": -0.58}, {"member": "fluorinated α-Al₂O₃(0001), with 10.2 F per nm²", "note": "[surface] + Si(CH₃)₃(OCH₃) → [Al with 1 OCH₃] + SiF(CH₃)₃. It starts from a rebuilt surface, 0.97 eV below the prepared one in r²SCAN+rVV10, in which the Al atom has moved 5.5 Å and has 3 F and 3 O as neighbours. Its own record lists a doubt.", "r²SCAN+rVV10": -0.85, "HSE06-D3(BJ)": -0.9, "rev-vdW-DF2": -0.83, "RPBE": -0.7}, {"member": "fluorinated α-Al₂O₃(0001), with 15.3 F per nm²", "note": "[surface] + Si(CH₃)₃(OCH₃) → [Al with 1 OCH₃] + SiF(CH₃)₃. Its own record lists a doubt.", "r²SCAN+rVV10": -0.38, "HSE06-D3(BJ)": -0.43, "rev-vdW-DF2": -0.38, "RPBE": -0.13, "ωB97M-V": -0.44}, {"member": "fluorinated β-Ga₂O₃(010), with 11.6 F per nm²", "note": "[surface] + Si(CH₃)₃(OCH₃) → [Ga with 1 OCH₃] + SiF(CH₃)₃. The whole face can rebuild to a lower form.", "r²SCAN+rVV10": -0.72, "HSE06-D3(BJ)": -0.72, "rev-vdW-DF2": -0.73, "RPBE": -0.57, "ωB97M-V": -0.73}, {"member": "α-cristobalite SiO₂(101) with 4.9 F per nm²", "note": "[surface] + Si(CH₃)₃(OCH₃) → [Si with 1 OCH₃] + SiF(CH₃)₃.", "r²SCAN+rVV10": -0.27, "HSE06-D3(BJ)": -0.29, "rev-vdW-DF2": -0.27, "RPBE": -0.19, "ωB97M-V": -0.29}, {"member": "β-PbF₂(111)", "note": "[surface] + Si(CH₃)₃(OCH₃) → [Pb with 1 OCH₃] + SiF(CH₃)₃. With 1 OCH₃, 1 of the surface's own F has gone to a new site, and that state's energy includes this, on which the methods can differ much. With a first anionic ligand this site rebuilds locally, which in three cases gained only 0.1 to 0.2 eV in r²SCAN+rVV10. The other methods probably differ mostly over that, and not over the exchange. The vacancy rebuilds likewise. The whole face can rebuild to a lower form. Its own record lists a doubt.", "r²SCAN+rVV10": -0.03, "HSE06-D3(BJ)": 0.34, "RPBE": 1.29, "ωB97M-V": 0.05}, {"member": "β-Si₃N₄(0001) with 6.0 F and 6.0 NH per nm²", "note": "[surface] + Si(CH₃)₃(OCH₃) → [Si with 1 OCH₃] + SiF(CH₃)₃. Its own record lists a doubt.", "r²SCAN+rVV10": -0.15, "HSE06-D3(BJ)": -0.17, "rev-vdW-DF2": -0.14, "RPBE": 0.06, "ωB97M-V": -0.19}, {"member": "β-ZrF₄(-111)", "note": "[surface] + Si(CH₃)₃(OCH₃) → [Zr with 1 OCH₃] + SiF(CH₃)₃.", "HSE06-D3(BJ)": -0.46, "rev-vdW-DF2": -0.44, "RPBE": -0.42, "ωB97M-V": -0.43}, {"member": "β-ZrF₄(100)", "note": "[surface] + Si(CH₃)₃(OCH₃) → [Zr with 1 OCH₃] + SiF(CH₃)₃.", "HSE06-D3(BJ)": -0.61, "rev-vdW-DF2": -0.58, "RPBE": -0.47, "ωB97M-V": -0.58}, {"member": "β-ZrF₄(100) with one added ZrF₄ unit", "note": "[surface] + Si(CH₃)₃(OCH₃) → [Zr with 1 OCH₃] + SiF(CH₃)₃. It starts from a rebuilt surface, 0.06 eV below the prepared one in r²SCAN+rVV10, in which the Zr atom has 6 F as neighbours. HSE06-D3(BJ), rev-vdW-DF2 and above all RPBE put the prepared surface below the rebuilt one, which shifts their values wherever only one side is rebuilt.", "RPBE": -0.8, "ωB97M-V": -0.41}]}, {"quantity": "the energy for the atom to leave with its ligands, in eV", "methods_and_checks": ["A model of a step in thermal atomic layer etching. Materials and reagents are varied systematically, so this pair needn't be a known or workable etch. Each value is the energy of its equation's right side less the left, so a large positive one is a very unfavourable step. What isn't in square brackets is a gas. Each gas is the one written molecule, though some would condense or form dimers, as those of Al and Ga do strongly. Plane-wave PAW DFT, with no zero-point terms. Learned potentials proposed the structures, r²SCAN+rVV10 converged them, and any other method is a single point on those. RPBE has no dispersion term, so can put a state that dispersion binds, as it does a large adsorbed molecule, far too high. This sort missed our check against the temperatures at which chlorosilanes and TiCl₄ begin to etch fluoride powders, which tests only an order. Over 17 cases, the energy of an atom's whole removal from one flat face in r²SCAN+rVV10 put 28 of 38 like pairs (74%) in the measured order, where the mark was 75% and chance gives 50%. Those cases rest on seven slabs, and no other ligand or sort of surface was tested. With two or more ligands on the atom, one search alone can miss a far lower form. "], "members": [{"member": "BaF₂(111)", "note": "[Ba with 1 OCH₃] → [vacancy] + BaF(OCH₃).", "r²SCAN+rVV10": 5.84, "HSE06-D3(BJ)": 5.78, "rev-vdW-DF2": 5.37, "RPBE": 4.04, "ωB97M-V": 6.04}, {"member": "CaF₂(111)", "note": "[Ca with 1 OCH₃] → [vacancy] + CaF(OCH₃).", "r²SCAN+rVV10": 6.39, "HSE06-D3(BJ)": 6.38, "rev-vdW-DF2": 5.81, "RPBE": 4.54, "ωB97M-V": 6.51}, {"member": "CdF₂(111)", "note": "[Cd with 1 OCH₃] → [vacancy] + CdF(OCH₃). By a learned potential, the surface with 1 OCH₃ on its Cd atom and 1 F fewer is metastable by about 0.7 eV.", "r²SCAN+rVV10": 4.88, "HSE06-D3(BJ)": 4.36, "rev-vdW-DF2": 3.93, "RPBE": 2.39, "ωB97M-V": 4.85}, {"member": "GaF₃(01-12) at its fivefold site", "note": "[Ga with 1 OCH₃] → [vacancy] + GaF₂(OCH₃). In r²SCAN+rVV10 the vacancy can heal by 1.1 eV.", "r²SCAN+rVV10": 5.19, "HSE06-D3(BJ)": 4.67, "rev-vdW-DF2": 4.18, "RPBE": 2.46, "ωB97M-V": 5.03}, {"member": "GaF₃(01-12) at its sixfold site", "note": "[Ga with 1 OCH₃] → [vacancy] + GaF₂(OCH₃). By a learned potential, the surface with 1 OCH₃ on its Ga atom and 1 F fewer is metastable by about 0.9 eV. In r²SCAN+rVV10 the vacancy can heal by 1.0 eV.", "r²SCAN+rVV10": 5.1, "HSE06-D3(BJ)": 4.54, "rev-vdW-DF2": 4.07, "RPBE": 2.24, "ωB97M-V": 4.87}, {"member": "GaF₃(01-12) with one added GaF₃ unit", "note": "[Ga with 1 OCH₃] → [vacancy] + GaF₂(OCH₃). By a learned potential, the surface with 1 OCH₃ on its Ga atom and 1 F fewer is metastable by about 0.3 eV.", "r²SCAN+rVV10": 3.61, "HSE06-D3(BJ)": 3.11, "rev-vdW-DF2": 2.75, "RPBE": 1.25, "ωB97M-V": 3.46}, {"member": "HfF₄(-111)", "note": "[Hf with 1 OCH₃] → [vacancy] + HfF₃(OCH₃). This slab ends otherwise than ZrF₄'s of the same face, with two terminal F on the site for one, so their difference isn't the element's.", "r²SCAN+rVV10": 3.27, "HSE06-D3(BJ)": 3.12, "rev-vdW-DF2": 2.66, "RPBE": 1.32, "ωB97M-V": 3.24}, {"member": "HfF₄(100)", "note": "[Hf with 1 OCH₃] → [vacancy] + HfF₃(OCH₃).", "r²SCAN+rVV10": 4.05, "HSE06-D3(BJ)": 3.64, "rev-vdW-DF2": 3.1, "ωB97M-V": 4.08}, {"member": "HfF₄(100) with one added HfF₄ unit", "note": "[Hf with 1 OCH₃] → [vacancy] + HfF₃(OCH₃). It starts from a rebuilt surface, 0.09 eV below the prepared one in r²SCAN+rVV10, in which the Hf atom has 6 F as neighbours. HSE06-D3(BJ), rev-vdW-DF2 and above all RPBE put the prepared surface below the rebuilt one, which shifts their values wherever only one side is rebuilt.", "r²SCAN+rVV10": 2.58, "HSE06-D3(BJ)": 1.94, "ωB97M-V": 2.64}, {"member": "InF₃(01-12)", "note": "[In with 1 OCH₃] → [vacancy] + InF₂(OCH₃).", "r²SCAN+rVV10": 5.01, "HSE06-D3(BJ)": 4.6, "rev-vdW-DF2": 4.01, "RPBE": 2.47, "ωB97M-V": 4.87}, {"member": "LaF₃(0001)", "note": "[La with 1 OCH₃] → [vacancy] + LaF₂(OCH₃).", "r²SCAN+rVV10": 6.39, "HSE06-D3(BJ)": 5.98, "rev-vdW-DF2": 5.42, "RPBE": 2.91, "ωB97M-V": 6.62}, {"member": "LiF(100)", "note": "[Li with 1 OCH₃] → [vacancy] + Li(OCH₃).", "r²SCAN+rVV10": 3.89, "HSE06-D3(BJ)": 4.04, "rev-vdW-DF2": 3.47, "RPBE": 2.71, "ωB97M-V": 3.8}, {"member": "MgF₂(110)", "note": "[Mg with 1 OCH₃] → [vacancy] + MgF(OCH₃). In r²SCAN+rVV10 the vacancy can heal by 1.0 eV.", "r²SCAN+rVV10": 6.22, "HSE06-D3(BJ)": 5.99, "rev-vdW-DF2": 5.46, "RPBE": 4.15, "ωB97M-V": 6.0}, {"member": "NiF₂(110)", "note": "[Ni with 1 OCH₃] → [vacancy] + NiF(OCH₃). In r²SCAN+rVV10 the vacancy can heal by 0.9 eV. HSE06-D3(BJ) is less sure here.", "r²SCAN+rVV10": 5.61, "HSE06-D3(BJ)": 5.13, "rev-vdW-DF2": 4.04, "RPBE": 2.37, "ωB97M-V": 5.7}, {"member": "ScF₃(100) at its fivefold site", "note": "[Sc with 1 OCH₃] → [vacancy] + ScF₂(OCH₃). In r²SCAN+rVV10 the vacancy can heal by 0.5 eV. Its own record lists a doubt.", "r²SCAN+rVV10": 5.22, "HSE06-D3(BJ)": 5.58, "rev-vdW-DF2": 4.91, "RPBE": 4.42, "ωB97M-V": 5.3}, {"member": "ScF₃(100) at its sixfold site", "note": "[Sc with 1 OCH₃] → [vacancy] + ScF₂(OCH₃). Its own record lists a doubt.", "r²SCAN+rVV10": 4.75, "HSE06-D3(BJ)": 5.13, "rev-vdW-DF2": 4.47, "RPBE": 4.06, "ωB97M-V": 4.81}, {"member": "SnF₄(001)", "note": "[Sn with 1 OCH₃] → [vacancy] + SnF₃(OCH₃).", "r²SCAN+rVV10": 4.73, "HSE06-D3(BJ)": 4.21, "rev-vdW-DF2": 3.45, "RPBE": 1.45, "ωB97M-V": 4.47}, {"member": "SrF₂(111)", "note": "[Sr with 1 OCH₃] → [vacancy] + SrF(OCH₃).", "r²SCAN+rVV10": 6.61, "HSE06-D3(BJ)": 6.54, "rev-vdW-DF2": 6.07, "RPBE": 4.78, "ωB97M-V": 6.7}, {"member": "YF₃(010)", "note": "[Y with 1 OCH₃] → [vacancy] + YF₂(OCH₃).", "r²SCAN+rVV10": 6.61, "HSE06-D3(BJ)": 6.02, "rev-vdW-DF2": 5.64, "RPBE": 3.3, "ωB97M-V": 6.7}, {"member": "ZnF₂(110)", "note": "[Zn with 1 OCH₃] → [vacancy] + ZnF(OCH₃). In r²SCAN+rVV10 the vacancy can heal by 0.7 eV.", "r²SCAN+rVV10": 4.36, "HSE06-D3(BJ)": 3.91, "rev-vdW-DF2": 3.49, "RPBE": 1.93, "ωB97M-V": 4.24}, {"member": "ZnF₂(110) with one added ZnF₂ unit", "note": "[Zn with 1 OCH₃] → [vacancy] + ZnF(OCH₃).", "r²SCAN+rVV10": 2.84, "HSE06-D3(BJ)": 2.44, "rev-vdW-DF2": 2.08, "ωB97M-V": 2.71}, {"member": "amorphous AlOF", "note": "[Al with 1 OCH₃] → [vacancy] + AlF₂(OCH₃). It starts from a rebuilt surface, 0.21 eV below the prepared one in r²SCAN+rVV10, in which the Al atom has 4 F and 2 O as neighbours. An O and an F have also traded sites about 5 Å from that atom, which gives 0.05 eV of that gain. Around the vacancy, 1 of the surface's own O has changed site. That state's energy includes this, on which the methods can differ much. In r²SCAN+rVV10 the vacancy can heal by 0.8 eV. Its own record lists a doubt.", "r²SCAN+rVV10": 5.99, "HSE06-D3(BJ)": 5.7, "rev-vdW-DF2": 5.01, "RPBE": 3.0, "ωB97M-V": 5.86}, {"member": "amorphous Al₂O₃ with 7.2 F per nm²", "note": "[Al with 1 OCH₃] → [vacancy] + AlF₂(OCH₃). The whole face can rebuild to a lower form. Its own record lists a doubt.", "r²SCAN+rVV10": 3.72, "HSE06-D3(BJ)": 3.65, "rev-vdW-DF2": 3.07, "RPBE": 1.56, "ωB97M-V": 3.57}, {"member": "amorphous HfF₄", "note": "[Hf with 1 OCH₃] → [vacancy] + HfF₃(OCH₃). Its own record lists a doubt.", "r²SCAN+rVV10": 3.34, "HSE06-D3(BJ)": 3.07, "rev-vdW-DF2": 2.56, "ωB97M-V": 3.38}, {"member": "amorphous HfO₂ with 6.7 F per nm²", "note": "[Hf with 1 OCH₃] → [vacancy] + HfF₃(OCH₃). It starts from a rebuilt surface, 0.21 eV below the prepared one in r²SCAN+rVV10, in which the Hf atom has 5 F and 1 O as neighbours. An O and an F beside that atom have traded sites. Around the vacancy, 1 of the surface's own O has changed site. That state's energy includes this, on which the methods can differ much. The whole face can rebuild to a lower form. Its own record lists a doubt.", "r²SCAN+rVV10": 4.85, "HSE06-D3(BJ)": 4.61, "rev-vdW-DF2": 3.96, "RPBE": 2.11, "ωB97M-V": 5.0}, {"member": "amorphous ZrF₄", "note": "[Zr with 1 OCH₃] → [vacancy] + ZrF₃(OCH₃). Its own record lists a doubt.", "r²SCAN+rVV10": 3.32, "HSE06-D3(BJ)": 3.08, "rev-vdW-DF2": 2.72, "ωB97M-V": 3.31}, {"member": "fluorinated bixbyite In₂O₃(111), with 3.4 F per nm²", "note": "[In with 1 OCH₃] → [vacancy] + InF₂(OCH₃).", "r²SCAN+rVV10": 6.89, "HSE06-D3(BJ)": 6.46, "rev-vdW-DF2": 5.8, "RPBE": 3.93, "ωB97M-V": 6.96}, {"member": "fluorinated bixbyite Y₂O₃(111), with 3.1 F per nm²", "note": "[Y with 1 OCH₃] → [vacancy] + YF₂(OCH₃).", "r²SCAN+rVV10": 8.57, "HSE06-D3(BJ)": 8.37, "rev-vdW-DF2": 7.7, "RPBE": 5.69, "ωB97M-V": 8.87}, {"member": "fluorinated monoclinic HfO₂(-111), with 18.3 F per nm²", "note": "[Hf with 1 OCH₃] → [vacancy] + HfF₃(OCH₃). It starts from a rebuilt surface, 1.19 eV below the prepared one in r²SCAN+rVV10, in which the Hf atom has already come out onto the surface, 6.3 Å from its site, and has 6 F as neighbours. An O and an F have also traded sites 8 Å from that atom, which gives 0.2 eV of that gain. With 1 OCH₃, 1 of the surface's own O has changed site. That state's energy includes this, on which the methods can differ much. With 1 OCH₃, the Hf atom has moved 6.5 Å from its place in the rebuilt surface. The whole face can rebuild to a lower form. Its own record lists a doubt.", "r²SCAN+rVV10": 3.14, "HSE06-D3(BJ)": 2.73, "rev-vdW-DF2": 2.19, "ωB97M-V": 3.26}, {"member": "fluorinated monoclinic ZrO₂(-111), with 18.0 F per nm²", "note": "[Zr with 1 OCH₃] → [vacancy] + ZrF₃(OCH₃). It starts from a rebuilt surface, 0.85 eV below the prepared one in r²SCAN+rVV10, in which the Zr atom has already come out onto the surface, 6.4 Å from its site, and has 6 F as neighbours. An O and an F have also traded sites 8 Å from that atom, which gives 0.2 eV of that gain. With 1 OCH₃, 1 of the surface's own O has changed site. That state's energy includes this, on which the methods can differ much. With 1 OCH₃, the Zr atom has sunk back towards the slab, which undoes part of the rebuilding. The whole face can rebuild to a lower form. Its own record lists a doubt.", "r²SCAN+rVV10": 3.16, "HSE06-D3(BJ)": 2.69, "rev-vdW-DF2": 2.08, "RPBE": -1.26, "ωB97M-V": 3.19}, {"member": "fluorinated rutile SnO₂(110), with 9.3 F per nm²", "note": "[Sn with 1 OCH₃] → [vacancy] + SnF₃(OCH₃). By a learned potential, the surface with 1 OCH₃ on its Sn atom and 1 F fewer is metastable by about 0.7 eV. RPBE and rev-vdW-DF2 are less sure here. Its own record lists a doubt.", "r²SCAN+rVV10": 5.96, "HSE06-D3(BJ)": 5.76, "rev-vdW-DF2": 4.71, "RPBE": 2.47}, {"member": "fluorinated wurtzite ZnO(10-10), with 11.9 F per nm²", "note": "[Zn with 1 OCH₃] → [vacancy] + ZnF(OCH₃). Around the vacancy, 1 of the surface's own O has changed site. That state's energy includes this, on which the methods can differ much. The whole face can rebuild to a lower form.", "r²SCAN+rVV10": 3.16, "HSE06-D3(BJ)": 3.02, "rev-vdW-DF2": 2.64, "ωB97M-V": 3.13}, {"member": "fluorinated α-Al₂O₃(0001), with 10.2 F per nm²", "note": "[Al with 1 OCH₃] → [vacancy] + AlF₂(OCH₃). It starts from a rebuilt surface, 0.97 eV below the prepared one in r²SCAN+rVV10, in which the Al atom has moved 5.5 Å and has 3 F and 3 O as neighbours. Its own record lists a doubt.", "r²SCAN+rVV10": 5.24, "HSE06-D3(BJ)": 5.13, "rev-vdW-DF2": 4.68, "RPBE": 3.46, "ωB97M-V": 5.13}, {"member": "fluorinated α-Al₂O₃(0001), with 15.3 F per nm²", "note": "[Al with 1 OCH₃] → [vacancy] + AlF₂(OCH₃). Its own record lists a doubt.", "r²SCAN+rVV10": 5.18, "HSE06-D3(BJ)": 4.98, "rev-vdW-DF2": 4.34, "RPBE": 2.48, "ωB97M-V": 5.05}, {"member": "fluorinated β-Ga₂O₃(010), with 11.6 F per nm²", "note": "[Ga with 1 OCH₃] → [vacancy] + GaF₂(OCH₃). In r²SCAN+rVV10 the vacancy can heal by 1.2 eV. The whole face can rebuild to a lower form.", "r²SCAN+rVV10": 5.35, "HSE06-D3(BJ)": 4.77, "rev-vdW-DF2": 4.39, "RPBE": 2.42, "ωB97M-V": 5.32}, {"member": "β-PbF₂(111)", "note": "[Pb with 1 OCH₃] → [vacancy] + PbF(OCH₃). With 1 OCH₃, 1 of the surface's own F has gone to a new site, and that state's energy includes this, on which the methods can differ much. With a first anionic ligand this site rebuilds locally, which in three cases gained only 0.1 to 0.2 eV in r²SCAN+rVV10. The other methods probably differ mostly over that, and not over the exchange. The vacancy rebuilds likewise. The whole face can rebuild to a lower form. Its own record lists a doubt.", "r²SCAN+rVV10": 2.76, "HSE06-D3(BJ)": 2.79, "rev-vdW-DF2": 2.62, "RPBE": 1.52, "ωB97M-V": 2.78}, {"member": "β-ZrF₄(-111)", "note": "[Zr with 1 OCH₃] → [vacancy] + ZrF₃(OCH₃).", "r²SCAN+rVV10": 3.03, "HSE06-D3(BJ)": 2.69, "rev-vdW-DF2": 2.3, "RPBE": 0.74, "ωB97M-V": 3.01}, {"member": "β-ZrF₄(100)", "note": "[Zr with 1 OCH₃] → [vacancy] + ZrF₃(OCH₃).", "r²SCAN+rVV10": 3.87, "HSE06-D3(BJ)": 3.52, "rev-vdW-DF2": 2.98, "RPBE": 0.92, "ωB97M-V": 3.9}, {"member": "β-ZrF₄(100) with one added ZrF₄ unit", "note": "[Zr with 1 OCH₃] → [vacancy] + ZrF₃(OCH₃). It starts from a rebuilt surface, 0.06 eV below the prepared one in r²SCAN+rVV10, in which the Zr atom has 6 F as neighbours. HSE06-D3(BJ), rev-vdW-DF2 and above all RPBE put the prepared surface below the rebuilt one, which shifts their values wherever only one side is rebuilt.", "r²SCAN+rVV10": 2.38, "HSE06-D3(BJ)": 1.94, "rev-vdW-DF2": 1.64, "RPBE": -0.27, "ωB97M-V": 2.37}]}, {"quantity": "the energy of the whole removal from this site, in eV", "methods_and_checks": ["A model of a step in thermal atomic layer etching. Materials and reagents are varied systematically, so this pair needn't be a known or workable etch. Each value is the energy of its equation's right side less the left, so a large positive one is a very unfavourable step. What isn't in square brackets is a gas. Each gas is the one written molecule, though some would condense or form dimers, as those of Al and Ga do strongly. Plane-wave PAW DFT, with no zero-point terms. Learned potentials proposed the structures, r²SCAN+rVV10 converged them, and any other method is a single point on those. RPBE has no dispersion term, so can put a state that dispersion binds, as it does a large adsorbed molecule, far too high. This sort missed our check against the temperatures at which chlorosilanes and TiCl₄ begin to etch fluoride powders, which tests only an order. Over 17 cases, the energy of an atom's whole removal from one flat face in r²SCAN+rVV10 put 28 of 38 like pairs (74%) in the measured order, where the mark was 75% and chance gives 50%. Those cases rest on seven slabs, and no other ligand or sort of surface was tested. With two or more ligands on the atom, one search alone can miss a far lower form. "], "members": [{"member": "BaF₂(111)", "note": "[surface] + CH₃OH → [vacancy] + BaF(OCH₃) + HF.", "r²SCAN+rVV10": 6.75, "HSE06-D3(BJ)": 6.59, "rev-vdW-DF2": 6.23, "RPBE": 5.06, "ωB97M-V": 6.94}, {"member": "CaF₂(111)", "note": "[surface] + CH₃OH → [vacancy] + CaF(OCH₃) + HF.", "r²SCAN+rVV10": 7.22, "HSE06-D3(BJ)": 7.09, "rev-vdW-DF2": 6.57, "RPBE": 5.43, "ωB97M-V": 7.31}, {"member": "CdF₂(111)", "note": "[surface] + CH₃OH → [vacancy] + CdF(OCH₃) + HF.", "r²SCAN+rVV10": 5.18, "HSE06-D3(BJ)": 4.6, "rev-vdW-DF2": 4.13, "RPBE": 2.83, "ωB97M-V": 5.16}, {"member": "GaF₃(01-12) at its fivefold site", "note": "[surface] + CH₃OH → [vacancy] + GaF₂(OCH₃) + HF. In r²SCAN+rVV10 the vacancy can heal by 1.1 eV.", "r²SCAN+rVV10": 4.96, "HSE06-D3(BJ)": 4.43, "rev-vdW-DF2": 3.91, "RPBE": 2.53, "ωB97M-V": 4.75}, {"member": "GaF₃(01-12) at its sixfold site", "note": "[surface] + CH₃OH → [vacancy] + GaF₂(OCH₃) + HF. In r²SCAN+rVV10 the vacancy can heal by 1.0 eV.", "r²SCAN+rVV10": 4.87, "HSE06-D3(BJ)": 4.31, "rev-vdW-DF2": 3.8, "RPBE": 2.31, "ωB97M-V": 4.59}, {"member": "GaF₃(01-12) with one added GaF₃ unit", "note": "[surface] + CH₃OH → [vacancy] + GaF₂(OCH₃) + HF.", "r²SCAN+rVV10": 3.2, "HSE06-D3(BJ)": 2.68, "rev-vdW-DF2": 2.33, "RPBE": 1.2, "ωB97M-V": 3.01}, {"member": "HfF₄(-111)", "note": "[surface] + CH₃OH → [vacancy] + HfF₃(OCH₃) + HF. This slab ends otherwise than ZrF₄'s of the same face, with two terminal F on the site for one, so their difference isn't the element's.", "r²SCAN+rVV10": 3.32, "HSE06-D3(BJ)": 3.11, "rev-vdW-DF2": 2.68, "RPBE": 1.58, "ωB97M-V": 3.28}, {"member": "HfF₄(100)", "note": "[surface] + CH₃OH → [vacancy] + HfF₃(OCH₃) + HF.", "r²SCAN+rVV10": 4.01, "HSE06-D3(BJ)": 3.54, "rev-vdW-DF2": 3.03, "RPBE": 1.22, "ωB97M-V": 4.02}, {"member": "HfF₄(100) with one added HfF₄ unit", "note": "[surface] + CH₃OH → [vacancy] + HfF₃(OCH₃) + HF. It starts from a rebuilt surface, 0.09 eV below the prepared one in r²SCAN+rVV10, in which the Hf atom has 6 F as neighbours. HSE06-D3(BJ), rev-vdW-DF2 and above all RPBE put the prepared surface below the rebuilt one, which shifts their values wherever only one side is rebuilt.", "r²SCAN+rVV10": 2.57, "HSE06-D3(BJ)": 1.92, "ωB97M-V": 2.6}, {"member": "InF₃(01-12)", "note": "[surface] + CH₃OH → [vacancy] + InF₂(OCH₃) + HF.", "r²SCAN+rVV10": 5.15, "HSE06-D3(BJ)": 4.68, "rev-vdW-DF2": 4.08, "RPBE": 2.8, "ωB97M-V": 4.98}, {"member": "LaF₃(0001)", "note": "[surface] + CH₃OH → [vacancy] + LaF₂(OCH₃) + HF.", "r²SCAN+rVV10": 6.94, "HSE06-D3(BJ)": 6.47, "rev-vdW-DF2": 5.92, "RPBE": 3.7, "ωB97M-V": 7.13}, {"member": "LiF(100)", "note": "[surface] + CH₃OH → [vacancy] + Li(OCH₃) + HF.", "r²SCAN+rVV10": 4.9, "HSE06-D3(BJ)": 4.93, "rev-vdW-DF2": 4.49, "RPBE": 3.97, "ωB97M-V": 4.8}, {"member": "MgF₂(110)", "note": "[surface] + CH₃OH → [vacancy] + MgF(OCH₃) + HF. In r²SCAN+rVV10 the vacancy can heal by 1.0 eV.", "r²SCAN+rVV10": 6.87, "HSE06-D3(BJ)": 6.59, "rev-vdW-DF2": 6.09, "RPBE": 5.08, "ωB97M-V": 6.61}, {"member": "NiF₂(110)", "note": "[surface] + CH₃OH → [vacancy] + NiF(OCH₃) + HF. In r²SCAN+rVV10 the vacancy can heal by 0.9 eV. HSE06-D3(BJ) is less sure here.", "r²SCAN+rVV10": 5.54, "HSE06-D3(BJ)": 5.15, "rev-vdW-DF2": 3.81, "RPBE": 2.58, "ωB97M-V": 5.66}, {"member": "ScF₃(100) at its fivefold site", "note": "[surface] + CH₃OH → [vacancy] + ScF₂(OCH₃) + HF. In r²SCAN+rVV10 the vacancy can heal by 0.5 eV. Its own record lists a doubt.", "r²SCAN+rVV10": 5.54, "HSE06-D3(BJ)": 5.99, "rev-vdW-DF2": 5.24, "RPBE": 5.09, "ωB97M-V": 5.57}, {"member": "ScF₃(100) at its sixfold site", "note": "[surface] + CH₃OH → [vacancy] + ScF₂(OCH₃) + HF. Its own record lists a doubt.", "r²SCAN+rVV10": 5.07, "HSE06-D3(BJ)": 5.53, "rev-vdW-DF2": 4.81, "RPBE": 4.72, "ωB97M-V": 5.07}, {"member": "SnF₄(001)", "note": "[surface] + CH₃OH → [vacancy] + SnF₃(OCH₃) + HF.", "r²SCAN+rVV10": 4.78, "HSE06-D3(BJ)": 4.24, "rev-vdW-DF2": 3.46, "RPBE": 1.72, "ωB97M-V": 4.51}, {"member": "SrF₂(111)", "note": "[surface] + CH₃OH → [vacancy] + SrF(OCH₃) + HF.", "r²SCAN+rVV10": 7.51, "HSE06-D3(BJ)": 7.33, "rev-vdW-DF2": 6.91, "RPBE": 5.78, "ωB97M-V": 7.58}, {"member": "YF₃(010)", "note": "[surface] + CH₃OH → [vacancy] + YF₂(OCH₃) + HF.", "r²SCAN+rVV10": 7.13, "HSE06-D3(BJ)": 6.49, "rev-vdW-DF2": 6.14, "RPBE": 4.1, "ωB97M-V": 7.2}, {"member": "ZnF₂(110)", "note": "[surface] + CH₃OH → [vacancy] + ZnF(OCH₃) + HF. In r²SCAN+rVV10 the vacancy can heal by 0.7 eV.", "r²SCAN+rVV10": 4.39, "HSE06-D3(BJ)": 3.95, "rev-vdW-DF2": 3.42, "RPBE": 2.21, "ωB97M-V": 4.24}, {"member": "ZnF₂(110) with one added ZnF₂ unit", "note": "[surface] + CH₃OH → [vacancy] + ZnF(OCH₃) + HF.", "r²SCAN+rVV10": 2.92, "HSE06-D3(BJ)": 2.52, "rev-vdW-DF2": 2.11, "RPBE": 1.11, "ωB97M-V": 2.79}, {"member": "amorphous AlOF", "note": "[surface] + CH₃OH → [vacancy] + AlF₂(OCH₃) + HF. It starts from a rebuilt surface, 0.21 eV below the prepared one in r²SCAN+rVV10, in which the Al atom has 4 F and 2 O as neighbours. An O and an F have also traded sites about 5 Å from that atom, which gives 0.05 eV of that gain. Around the vacancy, 1 of the surface's own O has changed site. That state's energy includes this, on which the methods can differ much. In r²SCAN+rVV10 the vacancy can heal by 0.8 eV. Its own record lists a doubt.", "r²SCAN+rVV10": 6.05, "HSE06-D3(BJ)": 5.69, "rev-vdW-DF2": 5.05, "RPBE": 3.31, "ωB97M-V": 5.87}, {"member": "amorphous Al₂O₃ with 7.2 F per nm²", "note": "[surface] + CH₃OH → [vacancy] + AlF₂(OCH₃) + HF. The whole face can rebuild to a lower form. Its own record lists a doubt.", "r²SCAN+rVV10": 3.81, "HSE06-D3(BJ)": 3.67, "rev-vdW-DF2": 3.22, "RPBE": 2.27, "ωB97M-V": 3.62}, {"member": "amorphous HfF₄", "note": "[surface] + CH₃OH → [vacancy] + HfF₃(OCH₃) + HF. Its own record lists a doubt.", "r²SCAN+rVV10": 3.36, "HSE06-D3(BJ)": 3.04, "rev-vdW-DF2": 2.56, "RPBE": 1.13, "ωB97M-V": 3.39}, {"member": "amorphous HfO₂ with 6.7 F per nm²", "note": "[surface] + CH₃OH → [vacancy] + HfF₃(OCH₃) + HF. It starts from a rebuilt surface, 0.21 eV below the prepared one in r²SCAN+rVV10, in which the Hf atom has 5 F and 1 O as neighbours. An O and an F beside that atom have traded sites. Around the vacancy, 1 of the surface's own O has changed site. That state's energy includes this, on which the methods can differ much. The whole face can rebuild to a lower form. Its own record lists a doubt.", "r²SCAN+rVV10": 4.89, "HSE06-D3(BJ)": 4.58, "rev-vdW-DF2": 3.97, "RPBE": 2.39, "ωB97M-V": 4.99}, {"member": "amorphous ZrF₄", "note": "[surface] + CH₃OH → [vacancy] + ZrF₃(OCH₃) + HF. Its own record lists a doubt.", "r²SCAN+rVV10": 3.35, "HSE06-D3(BJ)": 3.05, "rev-vdW-DF2": 2.73, "ωB97M-V": 3.33}, {"member": "fluorinated bixbyite In₂O₃(111), with 3.4 F per nm²", "note": "[surface] + CH₃OH → [vacancy] + InF₂(OCH₃) + HF.", "r²SCAN+rVV10": 6.94, "HSE06-D3(BJ)": 6.45, "rev-vdW-DF2": 5.77, "RPBE": 4.19, "ωB97M-V": 6.98}, {"member": "fluorinated bixbyite Y₂O₃(111), with 3.1 F per nm²", "note": "[surface] + CH₃OH → [vacancy] + YF₂(OCH₃) + HF.", "r²SCAN+rVV10": 9.13, "HSE06-D3(BJ)": 8.83, "rev-vdW-DF2": 8.21, "RPBE": 6.43, "ωB97M-V": 9.39}, {"member": "fluorinated monoclinic HfO₂(-111), with 18.3 F per nm²", "note": "[surface] + CH₃OH → [vacancy] + HfF₃(OCH₃) + HF. It starts from a rebuilt surface, 1.19 eV below the prepared one in r²SCAN+rVV10, in which the Hf atom has already come out onto the surface, 6.3 Å from its site, and has 6 F as neighbours. An O and an F have also traded sites 8 Å from that atom, which gives 0.2 eV of that gain. The whole face can rebuild to a lower form. Its own record lists a doubt.", "r²SCAN+rVV10": 3.14, "HSE06-D3(BJ)": 2.9, "rev-vdW-DF2": 2.52, "RPBE": 1.44, "ωB97M-V": 3.2}, {"member": "fluorinated monoclinic ZrO₂(-111), with 18.0 F per nm²", "note": "[surface] + CH₃OH → [vacancy] + ZrF₃(OCH₃) + HF. It starts from a rebuilt surface, 0.85 eV below the prepared one in r²SCAN+rVV10, in which the Zr atom has already come out onto the surface, 6.4 Å from its site, and has 6 F as neighbours. An O and an F have also traded sites 8 Å from that atom, which gives 0.2 eV of that gain. The whole face can rebuild to a lower form. Its own record lists a doubt.", "r²SCAN+rVV10": 3.04, "HSE06-D3(BJ)": 2.79, "rev-vdW-DF2": 2.44, "RPBE": 1.31, "ωB97M-V": 3.06}, {"member": "fluorinated rutile SnO₂(110), with 9.3 F per nm²", "note": "[surface] + CH₃OH → [vacancy] + SnF₃(OCH₃) + HF. RPBE and rev-vdW-DF2 are less sure here. Its own record lists a doubt.", "r²SCAN+rVV10": 6.18, "HSE06-D3(BJ)": 5.93, "rev-vdW-DF2": 4.87, "RPBE": 2.93, "ωB97M-V": 6.19}, {"member": "fluorinated wurtzite ZnO(10-10), with 11.9 F per nm²", "note": "[surface] + CH₃OH → [vacancy] + ZnF(OCH₃) + HF. Around the vacancy, 1 of the surface's own O has changed site. That state's energy includes this, on which the methods can differ much. The whole face can rebuild to a lower form.", "r²SCAN+rVV10": 3.12, "HSE06-D3(BJ)": 2.96, "rev-vdW-DF2": 2.54, "RPBE": 1.79, "ωB97M-V": 3.07}, {"member": "fluorinated α-Al₂O₃(0001), with 10.2 F per nm²", "note": "[surface] + CH₃OH → [vacancy] + AlF₂(OCH₃) + HF. It starts from a rebuilt surface, 0.97 eV below the prepared one in r²SCAN+rVV10, in which the Al atom has moved 5.5 Å and has 3 F and 3 O as neighbours. Its own record lists a doubt.", "r²SCAN+rVV10": 4.94, "HSE06-D3(BJ)": 4.74, "rev-vdW-DF2": 4.35, "RPBE": 3.37, "ωB97M-V": 4.76}, {"member": "fluorinated α-Al₂O₃(0001), with 15.3 F per nm²", "note": "[surface] + CH₃OH → [vacancy] + AlF₂(OCH₃) + HF. Its own record lists a doubt.", "r²SCAN+rVV10": 5.34, "HSE06-D3(BJ)": 5.06, "rev-vdW-DF2": 4.47, "RPBE": 2.96, "ωB97M-V": 5.13}, {"member": "fluorinated β-Ga₂O₃(010), with 11.6 F per nm²", "note": "[surface] + CH₃OH → [vacancy] + GaF₂(OCH₃) + HF. In r²SCAN+rVV10 the vacancy can heal by 1.2 eV. The whole face can rebuild to a lower form.", "r²SCAN+rVV10": 5.18, "HSE06-D3(BJ)": 4.55, "rev-vdW-DF2": 4.16, "RPBE": 2.46, "ωB97M-V": 5.11}, {"member": "β-PbF₂(111)", "note": "[surface] + CH₃OH → [vacancy] + PbF(OCH₃) + HF. With a first anionic ligand this site rebuilds locally, which in three cases gained only 0.1 to 0.2 eV in r²SCAN+rVV10. The other methods probably differ mostly over that, and not over the exchange. The vacancy rebuilds likewise. The whole face can rebuild to a lower form. Its own record lists a doubt.", "r²SCAN+rVV10": 3.28, "HSE06-D3(BJ)": 3.63, "rev-vdW-DF2": 3.71, "RPBE": 3.42, "ωB97M-V": 3.35}, {"member": "β-ZrF₄(-111)", "note": "[surface] + CH₃OH → [vacancy] + ZrF₃(OCH₃) + HF.", "r²SCAN+rVV10": 3.12, "HSE06-D3(BJ)": 2.74, "rev-vdW-DF2": 2.37, "RPBE": 0.94, "ωB97M-V": 3.09}, {"member": "β-ZrF₄(100)", "note": "[surface] + CH₃OH → [vacancy] + ZrF₃(OCH₃) + HF.", "r²SCAN+rVV10": 3.83, "HSE06-D3(BJ)": 3.42, "rev-vdW-DF2": 2.91, "ωB97M-V": 3.84}, {"member": "β-ZrF₄(100) with one added ZrF₄ unit", "note": "[surface] + CH₃OH → [vacancy] + ZrF₃(OCH₃) + HF. It starts from a rebuilt surface, 0.06 eV below the prepared one in r²SCAN+rVV10, in which the Zr atom has 6 F as neighbours. HSE06-D3(BJ), rev-vdW-DF2 and above all RPBE put the prepared surface below the rebuilt one, which shifts their values wherever only one side is rebuilt.", "r²SCAN+rVV10": 2.48, "HSE06-D3(BJ)": 1.86, "rev-vdW-DF2": 1.55, "ωB97M-V": 2.47}]}, {"quantity": "the energy of the whole removal from the bulk crystal, in eV", "methods_and_checks": ["A model of a step in thermal atomic layer etching. Materials and reagents are varied systematically, so this pair needn't be a known or workable etch. Each value is the energy of its equation's right side less the left, so a large positive one is a very unfavourable step. What isn't in square brackets is a gas. Each gas is the one written molecule, though some would condense or form dimers, as those of Al and Ga do strongly. Plane-wave PAW DFT, with no zero-point terms. Learned potentials proposed the structures, r²SCAN+rVV10 converged them, and any other method is a single point on those. RPBE has no dispersion term, so can put a state that dispersion binds, as it does a large adsorbed molecule, far too high. This sort missed our check against the temperatures at which chlorosilanes and TiCl₄ begin to etch fluoride powders, which tests only an order. Over 17 cases, the energy of an atom's whole removal from one flat face in r²SCAN+rVV10 put 28 of 38 like pairs (74%) in the measured order, where the mark was 75% and chance gives 50%. Those cases rest on seven slabs, and no other ligand or sort of surface was tested. With two or more ligands on the atom, one search alone can miss a far lower form. "], "members": [{"member": "BaF₂(111)", "note": "[Ba's share of the crystal] + CH₃OH → BaF(OCH₃) + HF. It doesn't depend on the face.", "r²SCAN+rVV10": 4.8, "HSE06-D3(BJ)": 4.74, "rev-vdW-DF2": 4.41, "RPBE": 3.55, "ωB97M-V": 4.89}, {"member": "CaF₂(111)", "note": "[Ca's share of the crystal] + CH₃OH → CaF(OCH₃) + HF. It doesn't depend on the face.", "r²SCAN+rVV10": 5.28, "HSE06-D3(BJ)": 5.2, "rev-vdW-DF2": 4.77, "RPBE": 3.88, "ωB97M-V": 5.25}, {"member": "CdF₂(111)", "note": "[Cd's share of the crystal] + CH₃OH → CdF(OCH₃) + HF. It doesn't depend on the face.", "r²SCAN+rVV10": 3.7, "HSE06-D3(BJ)": 3.34, "rev-vdW-DF2": 2.87, "RPBE": 1.92, "ωB97M-V": 3.64}, {"member": "GaF₃(01-12) at its fivefold site", "note": "[Ga's share of the crystal] + CH₃OH → GaF₂(OCH₃) + HF. It doesn't depend on the face.", "r²SCAN+rVV10": 3.13, "HSE06-D3(BJ)": 2.73, "rev-vdW-DF2": 2.39, "RPBE": 1.39, "ωB97M-V": 2.96}, {"member": "GaF₃(01-12) at its sixfold site", "note": "[Ga's share of the crystal] + CH₃OH → GaF₂(OCH₃) + HF. It doesn't depend on the face.", "r²SCAN+rVV10": 3.13, "HSE06-D3(BJ)": 2.73, "rev-vdW-DF2": 2.39, "RPBE": 1.39, "ωB97M-V": 2.96}, {"member": "GaF₃(01-12) with one added GaF₃ unit", "note": "[Ga's share of the crystal] + CH₃OH → GaF₂(OCH₃) + HF. It doesn't depend on the face.", "r²SCAN+rVV10": 3.13, "HSE06-D3(BJ)": 2.73, "rev-vdW-DF2": 2.39, "RPBE": 1.39, "ωB97M-V": 2.96}, {"member": "HfF₄(-111)", "note": "[Hf's share of the crystal] + CH₃OH → HfF₃(OCH₃) + HF. It doesn't depend on the face.", "r²SCAN+rVV10": 3.09, "HSE06-D3(BJ)": 2.7, "rev-vdW-DF2": 2.31, "RPBE": 0.9, "ωB97M-V": 3.1}, {"member": "HfF₄(100)", "note": "[Hf's share of the crystal] + CH₃OH → HfF₃(OCH₃) + HF. It doesn't depend on the face.", "r²SCAN+rVV10": 3.09, "HSE06-D3(BJ)": 2.7, "rev-vdW-DF2": 2.31, "RPBE": 0.9, "ωB97M-V": 3.1}, {"member": "HfF₄(100) with one added HfF₄ unit", "note": "[Hf's share of the crystal] + CH₃OH → HfF₃(OCH₃) + HF. It doesn't depend on the face.", "r²SCAN+rVV10": 3.09, "HSE06-D3(BJ)": 2.7, "rev-vdW-DF2": 2.31, "RPBE": 0.9, "ωB97M-V": 3.1}, {"member": "InF₃(01-12)", "note": "[In's share of the crystal] + CH₃OH → InF₂(OCH₃) + HF. It doesn't depend on the face.", "r²SCAN+rVV10": 3.96, "HSE06-D3(BJ)": 3.6, "rev-vdW-DF2": 3.17, "RPBE": 2.26, "ωB97M-V": 3.81}, {"member": "LaF₃(0001)", "note": "[La's share of the crystal] + CH₃OH → LaF₂(OCH₃) + HF. It doesn't depend on the face.", "r²SCAN+rVV10": 5.21, "HSE06-D3(BJ)": 5.0, "rev-vdW-DF2": 4.53, "RPBE": 3.03, "ωB97M-V": 5.37}, {"member": "LiF(100)", "note": "[Li's share of the crystal] + CH₃OH → Li(OCH₃) + HF. It doesn't depend on the face.", "r²SCAN+rVV10": 3.74, "HSE06-D3(BJ)": 3.82, "rev-vdW-DF2": 3.43, "RPBE": 3.06, "ωB97M-V": 3.66}, {"member": "MgF₂(110)", "note": "[Mg's share of the crystal] + CH₃OH → MgF(OCH₃) + HF. It doesn't depend on the face.", "r²SCAN+rVV10": 5.03, "HSE06-D3(BJ)": 4.87, "rev-vdW-DF2": 4.48, "RPBE": 3.75, "ωB97M-V": 4.83}, {"member": "NiF₂(110)", "note": "[Ni's share of the crystal] + CH₃OH → NiF(OCH₃) + HF. It doesn't depend on the face.", "r²SCAN+rVV10": 3.57, "HSE06-D3(BJ)": 3.34, "rev-vdW-DF2": 2.29, "RPBE": 1.49, "ωB97M-V": 3.67}, {"member": "ScF₃(100) at its fivefold site", "note": "[Sc's share of the crystal] + CH₃OH → ScF₂(OCH₃) + HF. It doesn't depend on the face. Its own record lists a doubt.", "r²SCAN+rVV10": 4.26, "HSE06-D3(BJ)": 4.16, "rev-vdW-DF2": 3.73, "RPBE": 3.0, "ωB97M-V": 4.27}, {"member": "ScF₃(100) at its sixfold site", "note": "[Sc's share of the crystal] + CH₃OH → ScF₂(OCH₃) + HF. It doesn't depend on the face. Its own record lists a doubt.", "r²SCAN+rVV10": 4.26, "HSE06-D3(BJ)": 4.16, "rev-vdW-DF2": 3.73, "RPBE": 3.0, "ωB97M-V": 4.27}, {"member": "SnF₄(001)", "note": "[Sn's share of the crystal] + CH₃OH → SnF₃(OCH₃) + HF. It doesn't depend on the face.", "r²SCAN+rVV10": 2.35, "HSE06-D3(BJ)": 1.94, "rev-vdW-DF2": 1.65, "RPBE": 0.55, "ωB97M-V": 2.17}, {"member": "SrF₂(111)", "note": "[Sr's share of the crystal] + CH₃OH → SrF(OCH₃) + HF. It doesn't depend on the face.", "r²SCAN+rVV10": 5.35, "HSE06-D3(BJ)": 5.26, "rev-vdW-DF2": 4.89, "RPBE": 4.02, "ωB97M-V": 5.34}, {"member": "YF₃(010)", "note": "[Y's share of the crystal] + CH₃OH → YF₂(OCH₃) + HF. It doesn't depend on the face.", "r²SCAN+rVV10": 5.38, "HSE06-D3(BJ)": 5.02, "rev-vdW-DF2": 4.66, "RPBE": 3.21, "ωB97M-V": 5.36}, {"member": "ZnF₂(110)", "note": "[Zn's share of the crystal] + CH₃OH → ZnF(OCH₃) + HF. It doesn't depend on the face.", "r²SCAN+rVV10": 3.21, "HSE06-D3(BJ)": 2.94, "rev-vdW-DF2": 2.5, "RPBE": 1.66, "ωB97M-V": 3.11}, {"member": "ZnF₂(110) with one added ZnF₂ unit", "note": "[Zn's share of the crystal] + CH₃OH → ZnF(OCH₃) + HF. It doesn't depend on the face.", "r²SCAN+rVV10": 3.21, "HSE06-D3(BJ)": 2.94, "rev-vdW-DF2": 2.5, "RPBE": 1.66, "ωB97M-V": 3.11}, {"member": "β-PbF₂(111)", "note": "[Pb's share of the crystal] + CH₃OH → PbF(OCH₃) + HF. It doesn't depend on the face. Its own record lists a doubt.", "r²SCAN+rVV10": 3.01, "HSE06-D3(BJ)": 2.89, "rev-vdW-DF2": 2.68, "RPBE": 1.89, "ωB97M-V": 2.98}, {"member": "β-ZrF₄(-111)", "note": "[Zr's share of the crystal] + CH₃OH → ZrF₃(OCH₃) + HF. It doesn't depend on the face.", "r²SCAN+rVV10": 2.97, "HSE06-D3(BJ)": 2.61, "rev-vdW-DF2": 2.23, "RPBE": 0.79, "ωB97M-V": 2.97}, {"member": "β-ZrF₄(100)", "note": "[Zr's share of the crystal] + CH₃OH → ZrF₃(OCH₃) + HF. It doesn't depend on the face.", "r²SCAN+rVV10": 2.97, "HSE06-D3(BJ)": 2.61, "rev-vdW-DF2": 2.23, "RPBE": 0.79, "ωB97M-V": 2.97}, {"member": "β-ZrF₄(100) with one added ZrF₄ unit", "note": "[Zr's share of the crystal] + CH₃OH → ZrF₃(OCH₃) + HF. It doesn't depend on the face.", "r²SCAN+rVV10": 2.97, "HSE06-D3(BJ)": 2.61, "rev-vdW-DF2": 2.23, "RPBE": 0.79, "ωB97M-V": 2.97}], "agreement": {"margin": 0.03, "all methods but RPBE": {"on_each_member's_sign": {"agree": 25, "disagree": 0}, "on_each_pair's_order": {"agree": 235, "disagree": 27, "too_close_to_tell": 38}}, "all methods": {"on_each_member's_sign": {"agree": 25, "disagree": 0}, "on_each_pair's_order": {"agree": 225, "disagree": 33, "too_close_to_tell": 42}}, "HSE06-D3(BJ) against r²SCAN+rVV10": {"on_each_member's_sign": {"agree": 25, "disagree": 0}, "on_each_pair's_order": {"agree": 269, "disagree": 8, "too_close_to_tell": 23}, "mean_difference": -0.262, "mean_absolute_difference_as_percent_of_the_mean_size": 7.1, "mean_absolute_difference_in_changes_between_members_as_percent_of_their_mean_size": 15.5}, "rev-vdW-DF2 against r²SCAN+rVV10": {"on_each_member's_sign": {"agree": 25, "disagree": 0}, "on_each_pair's_order": {"agree": 269, "disagree": 16, "too_close_to_tell": 15}, "mean_difference": -0.672, "mean_absolute_difference_as_percent_of_the_mean_size": 17.9, "mean_absolute_difference_in_changes_between_members_as_percent_of_their_mean_size": 19.9}, "ωB97M-V against r²SCAN+rVV10": {"on_each_member's_sign": {"agree": 25, "disagree": 0}, "on_each_pair's_order": {"agree": 251, "disagree": 11, "too_close_to_tell": 38}, "mean_difference": -0.0428, "mean_absolute_difference_as_percent_of_the_mean_size": 2.0, "mean_absolute_difference_in_changes_between_members_as_percent_of_their_mean_size": 10.4}, "RPBE against r²SCAN+rVV10": {"on_each_member's_sign": {"agree": 25, "disagree": 0}, "on_each_pair's_order": {"agree": 265, "disagree": 19, "too_close_to_tell": 16}, "mean_difference": -1.71, "mean_absolute_difference_as_percent_of_the_mean_size": 45.5, "mean_absolute_difference_in_changes_between_members_as_percent_of_their_mean_size": 47.7}}}, {"quantity": "the energy of the whole removal from this site by that reagent, in eV", "methods_and_checks": ["A model of a step in thermal atomic layer etching. Materials and reagents are varied systematically, so this pair needn't be a known or workable etch. Each value is the energy of its equation's right side less the left, so a large positive one is a very unfavourable step. What isn't in square brackets is a gas. Each gas is the one written molecule, though some would condense or form dimers, as those of Al and Ga do strongly. Plane-wave PAW DFT, with no zero-point terms. Learned potentials proposed the structures, r²SCAN+rVV10 converged them, and any other method is a single point on those. RPBE has no dispersion term, so can put a state that dispersion binds, as it does a large adsorbed molecule, far too high. This sort missed our check against the temperatures at which chlorosilanes and TiCl₄ begin to etch fluoride powders, which tests only an order. Over 17 cases, the energy of an atom's whole removal from one flat face in r²SCAN+rVV10 put 28 of 38 like pairs (74%) in the measured order, where the mark was 75% and chance gives 50%. Those cases rest on seven slabs, and no other ligand or sort of surface was tested. With two or more ligands on the atom, one search alone can miss a far lower form. "], "members": [{"member": "BaF₂(111)", "note": "[surface] + Si(CH₃)₃(OCH₃) → [vacancy] + BaF(OCH₃) + SiF(CH₃)₃.", "r²SCAN+rVV10": 6.2, "HSE06-D3(BJ)": 6.08, "rev-vdW-DF2": 5.72, "RPBE": 4.45, "ωB97M-V": 6.42}, {"member": "CaF₂(111)", "note": "[surface] + Si(CH₃)₃(OCH₃) → [vacancy] + CaF(OCH₃) + SiF(CH₃)₃.", "r²SCAN+rVV10": 6.67, "HSE06-D3(BJ)": 6.58, "rev-vdW-DF2": 6.06, "RPBE": 4.82, "ωB97M-V": 6.79}, {"member": "CdF₂(111)", "note": "[surface] + Si(CH₃)₃(OCH₃) → [vacancy] + CdF(OCH₃) + SiF(CH₃)₃.", "r²SCAN+rVV10": 4.63, "HSE06-D3(BJ)": 4.1, "rev-vdW-DF2": 3.62, "RPBE": 2.22, "ωB97M-V": 4.64}, {"member": "GaF₃(01-12) at its fivefold site", "note": "[surface] + Si(CH₃)₃(OCH₃) → [vacancy] + GaF₂(OCH₃) + SiF(CH₃)₃. In r²SCAN+rVV10 the vacancy can heal by 1.1 eV.", "r²SCAN+rVV10": 4.42, "HSE06-D3(BJ)": 3.92, "rev-vdW-DF2": 3.41, "RPBE": 1.92, "ωB97M-V": 4.24}, {"member": "GaF₃(01-12) at its sixfold site", "note": "[surface] + Si(CH₃)₃(OCH₃) → [vacancy] + GaF₂(OCH₃) + SiF(CH₃)₃. In r²SCAN+rVV10 the vacancy can heal by 1.0 eV.", "r²SCAN+rVV10": 4.32, "HSE06-D3(BJ)": 3.8, "rev-vdW-DF2": 3.3, "RPBE": 1.69, "ωB97M-V": 4.08}, {"member": "GaF₃(01-12) with one added GaF₃ unit", "note": "[surface] + Si(CH₃)₃(OCH₃) → [vacancy] + GaF₂(OCH₃) + SiF(CH₃)₃.", "r²SCAN+rVV10": 2.66, "HSE06-D3(BJ)": 2.18, "rev-vdW-DF2": 1.83, "RPBE": 0.58, "ωB97M-V": 2.49}, {"member": "HfF₄(-111)", "note": "[surface] + Si(CH₃)₃(OCH₃) → [vacancy] + HfF₃(OCH₃) + SiF(CH₃)₃. This slab ends otherwise than ZrF₄'s of the same face, with two terminal F on the site for one, so their difference isn't the element's.", "r²SCAN+rVV10": 2.78, "HSE06-D3(BJ)": 2.6, "rev-vdW-DF2": 2.18, "RPBE": 0.96, "ωB97M-V": 2.77}, {"member": "HfF₄(100)", "note": "[surface] + Si(CH₃)₃(OCH₃) → [vacancy] + HfF₃(OCH₃) + SiF(CH₃)₃.", "r²SCAN+rVV10": 3.46, "HSE06-D3(BJ)": 3.03, "rev-vdW-DF2": 2.52, "RPBE": 0.61, "ωB97M-V": 3.5}, {"member": "HfF₄(100) with one added HfF₄ unit", "note": "[surface] + Si(CH₃)₃(OCH₃) → [vacancy] + HfF₃(OCH₃) + SiF(CH₃)₃. It starts from a rebuilt surface, 0.09 eV below the prepared one in r²SCAN+rVV10, in which the Hf atom has 6 F as neighbours. HSE06-D3(BJ), rev-vdW-DF2 and above all RPBE put the prepared surface below the rebuilt one, which shifts their values wherever only one side is rebuilt.", "r²SCAN+rVV10": 2.03, "HSE06-D3(BJ)": 1.41, "ωB97M-V": 2.08}, {"member": "InF₃(01-12)", "note": "[surface] + Si(CH₃)₃(OCH₃) → [vacancy] + InF₂(OCH₃) + SiF(CH₃)₃.", "r²SCAN+rVV10": 4.6, "HSE06-D3(BJ)": 4.18, "rev-vdW-DF2": 3.58, "RPBE": 2.19, "ωB97M-V": 4.46}, {"member": "LaF₃(0001)", "note": "[surface] + Si(CH₃)₃(OCH₃) → [vacancy] + LaF₂(OCH₃) + SiF(CH₃)₃.", "r²SCAN+rVV10": 6.39, "HSE06-D3(BJ)": 5.96, "rev-vdW-DF2": 5.42, "RPBE": 3.08, "ωB97M-V": 6.62}, {"member": "LiF(100)", "note": "[surface] + Si(CH₃)₃(OCH₃) → [vacancy] + Li(OCH₃) + SiF(CH₃)₃.", "r²SCAN+rVV10": 4.36, "HSE06-D3(BJ)": 4.42, "rev-vdW-DF2": 3.99, "RPBE": 3.36, "ωB97M-V": 4.29}, {"member": "MgF₂(110)", "note": "[surface] + Si(CH₃)₃(OCH₃) → [vacancy] + MgF(OCH₃) + SiF(CH₃)₃. In r²SCAN+rVV10 the vacancy can heal by 1.0 eV.", "r²SCAN+rVV10": 6.32, "HSE06-D3(BJ)": 6.08, "rev-vdW-DF2": 5.58, "RPBE": 4.46, "ωB97M-V": 6.09}, {"member": "NiF₂(110)", "note": "[surface] + Si(CH₃)₃(OCH₃) → [vacancy] + NiF(OCH₃) + SiF(CH₃)₃. In r²SCAN+rVV10 the vacancy can heal by 0.9 eV. HSE06-D3(BJ) is less sure here.", "r²SCAN+rVV10": 4.99, "HSE06-D3(BJ)": 4.64, "rev-vdW-DF2": 3.31, "RPBE": 1.96, "ωB97M-V": 5.15}, {"member": "ScF₃(100) at its fivefold site", "note": "[surface] + Si(CH₃)₃(OCH₃) → [vacancy] + ScF₂(OCH₃) + SiF(CH₃)₃. In r²SCAN+rVV10 the vacancy can heal by 0.5 eV. Its own record lists a doubt.", "r²SCAN+rVV10": 4.99, "HSE06-D3(BJ)": 5.48, "rev-vdW-DF2": 4.74, "RPBE": 4.48, "ωB97M-V": 5.05}, {"member": "ScF₃(100) at its sixfold site", "note": "[surface] + Si(CH₃)₃(OCH₃) → [vacancy] + ScF₂(OCH₃) + SiF(CH₃)₃. Its own record lists a doubt.", "r²SCAN+rVV10": 4.52, "HSE06-D3(BJ)": 5.02, "rev-vdW-DF2": 4.3, "RPBE": 4.1, "ωB97M-V": 4.56}, {"member": "SnF₄(001)", "note": "[surface] + Si(CH₃)₃(OCH₃) → [vacancy] + SnF₃(OCH₃) + SiF(CH₃)₃.", "r²SCAN+rVV10": 4.24, "HSE06-D3(BJ)": 3.73, "rev-vdW-DF2": 2.95, "RPBE": 1.11, "ωB97M-V": 3.99}, {"member": "SrF₂(111)", "note": "[surface] + Si(CH₃)₃(OCH₃) → [vacancy] + SrF(OCH₃) + SiF(CH₃)₃.", "r²SCAN+rVV10": 6.96, "HSE06-D3(BJ)": 6.82, "rev-vdW-DF2": 6.41, "RPBE": 5.17, "ωB97M-V": 7.06}, {"member": "YF₃(010)", "note": "[surface] + Si(CH₃)₃(OCH₃) → [vacancy] + YF₂(OCH₃) + SiF(CH₃)₃.", "r²SCAN+rVV10": 6.58, "HSE06-D3(BJ)": 5.98, "rev-vdW-DF2": 5.63, "RPBE": 3.49, "ωB97M-V": 6.69}, {"member": "ZnF₂(110)", "note": "[surface] + Si(CH₃)₃(OCH₃) → [vacancy] + ZnF(OCH₃) + SiF(CH₃)₃. In r²SCAN+rVV10 the vacancy can heal by 0.7 eV.", "r²SCAN+rVV10": 3.84, "HSE06-D3(BJ)": 3.45, "rev-vdW-DF2": 2.92, "ωB97M-V": 3.73}, {"member": "ZnF₂(110) with one added ZnF₂ unit", "note": "[surface] + Si(CH₃)₃(OCH₃) → [vacancy] + ZnF(OCH₃) + SiF(CH₃)₃.", "r²SCAN+rVV10": 2.38, "HSE06-D3(BJ)": 2.01, "rev-vdW-DF2": 1.61, "RPBE": 0.49, "ωB97M-V": 2.28}, {"member": "amorphous AlOF", "note": "[surface] + Si(CH₃)₃(OCH₃) → [vacancy] + AlF₂(OCH₃) + SiF(CH₃)₃. It starts from a rebuilt surface, 0.21 eV below the prepared one in r²SCAN+rVV10, in which the Al atom has 4 F and 2 O as neighbours. An O and an F have also traded sites about 5 Å from that atom, which gives 0.05 eV of that gain. Around the vacancy, 1 of the surface's own O has changed site. That state's energy includes this, on which the methods can differ much. In r²SCAN+rVV10 the vacancy can heal by 0.8 eV. Its own record lists a doubt.", "r²SCAN+rVV10": 5.51, "HSE06-D3(BJ)": 5.18, "rev-vdW-DF2": 4.55, "RPBE": 2.69, "ωB97M-V": 5.36}, {"member": "amorphous Al₂O₃ with 7.2 F per nm²", "note": "[surface] + Si(CH₃)₃(OCH₃) → [vacancy] + AlF₂(OCH₃) + SiF(CH₃)₃. The whole face can rebuild to a lower form. Its own record lists a doubt.", "r²SCAN+rVV10": 3.26, "HSE06-D3(BJ)": 3.16, "rev-vdW-DF2": 2.72, "RPBE": 1.65, "ωB97M-V": 3.1}, {"member": "amorphous HfF₄", "note": "[surface] + Si(CH₃)₃(OCH₃) → [vacancy] + HfF₃(OCH₃) + SiF(CH₃)₃. Its own record lists a doubt.", "r²SCAN+rVV10": 2.81, "HSE06-D3(BJ)": 2.53, "rev-vdW-DF2": 2.06, "ωB97M-V": 2.87}, {"member": "amorphous HfO₂ with 6.7 F per nm²", "note": "[surface] + Si(CH₃)₃(OCH₃) → [vacancy] + HfF₃(OCH₃) + SiF(CH₃)₃. It starts from a rebuilt surface, 0.21 eV below the prepared one in r²SCAN+rVV10, in which the Hf atom has 5 F and 1 O as neighbours. An O and an F beside that atom have traded sites. Around the vacancy, 1 of the surface's own O has changed site. That state's energy includes this, on which the methods can differ much. The whole face can rebuild to a lower form. Its own record lists a doubt.", "r²SCAN+rVV10": 4.35, "HSE06-D3(BJ)": 4.07, "rev-vdW-DF2": 3.46, "RPBE": 1.77, "ωB97M-V": 4.48}, {"member": "amorphous ZrF₄", "note": "[surface] + Si(CH₃)₃(OCH₃) → [vacancy] + ZrF₃(OCH₃) + SiF(CH₃)₃. Its own record lists a doubt.", "r²SCAN+rVV10": 2.8, "HSE06-D3(BJ)": 2.55, "rev-vdW-DF2": 2.23, "ωB97M-V": 2.81}, {"member": "fluorinated bixbyite In₂O₃(111), with 3.4 F per nm²", "note": "[surface] + Si(CH₃)₃(OCH₃) → [vacancy] + InF₂(OCH₃) + SiF(CH₃)₃.", "r²SCAN+rVV10": 6.39, "HSE06-D3(BJ)": 5.94, "rev-vdW-DF2": 5.27, "RPBE": 3.57, "ωB97M-V": 6.47}, {"member": "fluorinated bixbyite Y₂O₃(111), with 3.1 F per nm²", "note": "[surface] + Si(CH₃)₃(OCH₃) → [vacancy] + YF₂(OCH₃) + SiF(CH₃)₃.", "r²SCAN+rVV10": 8.58, "HSE06-D3(BJ)": 8.32, "rev-vdW-DF2": 7.7, "RPBE": 5.81, "ωB97M-V": 8.87}, {"member": "fluorinated monoclinic HfO₂(-111), with 18.3 F per nm²", "note": "[surface] + Si(CH₃)₃(OCH₃) → [vacancy] + HfF₃(OCH₃) + SiF(CH₃)₃. It starts from a rebuilt surface, 1.19 eV below the prepared one in r²SCAN+rVV10, in which the Hf atom has already come out onto the surface, 6.3 Å from its site, and has 6 F as neighbours. An O and an F have also traded sites 8 Å from that atom, which gives 0.2 eV of that gain. The whole face can rebuild to a lower form. Its own record lists a doubt.", "r²SCAN+rVV10": 2.59, "HSE06-D3(BJ)": 2.39, "rev-vdW-DF2": 2.02, "RPBE": 0.83, "ωB97M-V": 2.68}, {"member": "fluorinated monoclinic ZrO₂(-111), with 18.0 F per nm²", "note": "[surface] + Si(CH₃)₃(OCH₃) → [vacancy] + ZrF₃(OCH₃) + SiF(CH₃)₃. It starts from a rebuilt surface, 0.85 eV below the prepared one in r²SCAN+rVV10, in which the Zr atom has already come out onto the surface, 6.4 Å from its site, and has 6 F as neighbours. An O and an F have also traded sites 8 Å from that atom, which gives 0.2 eV of that gain. The whole face can rebuild to a lower form. Its own record lists a doubt.", "r²SCAN+rVV10": 2.49, "HSE06-D3(BJ)": 2.28, "rev-vdW-DF2": 1.94, "RPBE": 0.69, "ωB97M-V": 2.54}, {"member": "fluorinated rutile SnO₂(110), with 9.3 F per nm²", "note": "[surface] + Si(CH₃)₃(OCH₃) → [vacancy] + SnF₃(OCH₃) + SiF(CH₃)₃. RPBE and rev-vdW-DF2 are less sure here. Its own record lists a doubt.", "r²SCAN+rVV10": 5.63, "HSE06-D3(BJ)": 5.42, "rev-vdW-DF2": 4.37, "RPBE": 2.31, "ωB97M-V": 5.68}, {"member": "fluorinated wurtzite ZnO(10-10), with 11.9 F per nm²", "note": "[surface] + Si(CH₃)₃(OCH₃) → [vacancy] + ZnF(OCH₃) + SiF(CH₃)₃. Around the vacancy, 1 of the surface's own O has changed site. That state's energy includes this, on which the methods can differ much. The whole face can rebuild to a lower form.", "r²SCAN+rVV10": 2.58, "HSE06-D3(BJ)": 2.45, "rev-vdW-DF2": 2.04, "RPBE": 1.18, "ωB97M-V": 2.55}, {"member": "fluorinated α-Al₂O₃(0001), with 10.2 F per nm²", "note": "[surface] + Si(CH₃)₃(OCH₃) → [vacancy] + AlF₂(OCH₃) + SiF(CH₃)₃. It starts from a rebuilt surface, 0.97 eV below the prepared one in r²SCAN+rVV10, in which the Al atom has moved 5.5 Å and has 3 F and 3 O as neighbours. Its own record lists a doubt.", "r²SCAN+rVV10": 4.39, "HSE06-D3(BJ)": 4.23, "rev-vdW-DF2": 3.85, "RPBE": 2.76, "ωB97M-V": 4.25}, {"member": "fluorinated α-Al₂O₃(0001), with 15.3 F per nm²", "note": "[surface] + Si(CH₃)₃(OCH₃) → [vacancy] + AlF₂(OCH₃) + SiF(CH₃)₃. Its own record lists a doubt.", "r²SCAN+rVV10": 4.79, "HSE06-D3(BJ)": 4.55, "rev-vdW-DF2": 3.97, "RPBE": 2.35, "ωB97M-V": 4.62}, {"member": "fluorinated β-Ga₂O₃(010), with 11.6 F per nm²", "note": "[surface] + Si(CH₃)₃(OCH₃) → [vacancy] + GaF₂(OCH₃) + SiF(CH₃)₃. In r²SCAN+rVV10 the vacancy can heal by 1.2 eV. The whole face can rebuild to a lower form.", "r²SCAN+rVV10": 4.63, "HSE06-D3(BJ)": 4.04, "rev-vdW-DF2": 3.65, "RPBE": 1.85, "ωB97M-V": 4.59}, {"member": "β-PbF₂(111)", "note": "[surface] + Si(CH₃)₃(OCH₃) → [vacancy] + PbF(OCH₃) + SiF(CH₃)₃. With a first anionic ligand this site rebuilds locally, which in three cases gained only 0.1 to 0.2 eV in r²SCAN+rVV10. The other methods probably differ mostly over that, and not over the exchange. The vacancy rebuilds likewise. The whole face can rebuild to a lower form. Its own record lists a doubt.", "r²SCAN+rVV10": 2.73, "HSE06-D3(BJ)": 3.12, "rev-vdW-DF2": 3.21, "RPBE": 2.81, "ωB97M-V": 2.84}, {"member": "β-ZrF₄(-111)", "note": "[surface] + Si(CH₃)₃(OCH₃) → [vacancy] + ZrF₃(OCH₃) + SiF(CH₃)₃.", "r²SCAN+rVV10": 2.58, "HSE06-D3(BJ)": 2.23, "rev-vdW-DF2": 1.86, "RPBE": 0.33, "ωB97M-V": 2.58}, {"member": "β-ZrF₄(100)", "note": "[surface] + Si(CH₃)₃(OCH₃) → [vacancy] + ZrF₃(OCH₃) + SiF(CH₃)₃.", "r²SCAN+rVV10": 3.28, "HSE06-D3(BJ)": 2.91, "rev-vdW-DF2": 2.4, "ωB97M-V": 3.33}, {"member": "β-ZrF₄(100) with one added ZrF₄ unit", "note": "[surface] + Si(CH₃)₃(OCH₃) → [vacancy] + ZrF₃(OCH₃) + SiF(CH₃)₃. It starts from a rebuilt surface, 0.06 eV below the prepared one in r²SCAN+rVV10, in which the Zr atom has 6 F as neighbours. HSE06-D3(BJ), rev-vdW-DF2 and above all RPBE put the prepared surface below the rebuilt one, which shifts their values wherever only one side is rebuilt.", "r²SCAN+rVV10": 1.93, "HSE06-D3(BJ)": 1.35, "ωB97M-V": 1.95}]}]}